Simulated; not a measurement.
{"material": "P in Ta at 450 K", "family": "solutes at the grain boundaries of liners, plugs and other chip metals", "design": {"metal": "Ta", "solute": "P", "kelvin": 450}, "subject": "A solute's segregation to high-angle grain boundaries of a metal", "method": "The DFT code: r²SCAN with PAW at 420 eV and Gaussian smearing of 0.2 eV, extrapolated to none, with spin where the host is Co, and a starting spin on solutes that may keep one. One solute lies in a crystal of 96 to 128 atoms, or at one of three high-angle boundaries in a periodic bicrystal of 80 to 112. The learned potential PET-OMat (or PET-MAD, for Ti, and for O and F in Co, Mo and W) picks up to four sites at each, and DFT relaxes them. The boundaries' widths, the harmonic vibrations and the thermal expansion come from such a potential. White and Coghlan's isotherm combines the sites. Each energy is corrected, from DFT's stress, for the strain that the cell would release if the grain could swell or the boundary widen. The boundary's stiffness is the potential's.", "check_against_measurements": {"summary": "No usable free energy of one solute was found measured in any of these metals, so the checks are on others. On fourteen pairs in Cu, Ni, Al, Pt and Nb, the change between two solutes was 0.28 eV off, against 0.46 for predicting no change, and on ten in Fe it was 0.55 against 0.35, mostly since P and S were 1.1 and 0.7 eV too strong, with nearly every large change in the right direction. The measured values were about 0.6 of ours, so the error grows with the strength. Four pairs in hcp metals were checked, which is too few for a verdict. Ca and Y in Mg (−0.37 and −0.25 eV) were near the −0.32 and −0.27 that we derived from single boundaries' profiles (Mouhib 2024, whose own value from the peak is about −0.16, and Robson 2016). Co and Cr in Zr were too strong by 1.2 and 0.5 eV, against tracer diffusion's −0.07 and 0 (Corvalán Moya 2007), and the cause is unchecked. In an as-grown Ru film, which needn't be at equilibrium, one impurity that segregates in our calculation wasn't enriched at the boundaries (Wang and co-workers). Nothing checks the deepest site or the added volume, and the clean boundaries' energies, which the reports print, failed a check against hot metals, by threefold in W and Mo.", "properties": {"free energy of segregation to the boundaries": {"bar": "unchecked", "least_change_taken_as_resolved": "0.7 eV"}}, "failed": {"a clean boundary's energy": "an error in a change of 0.60 in the logarithm, against a bar of 0.30 and 0.50 for predicting no change"}}, "limits": "Three ordered boundaries stand for a polycrystal's. The sites fill independently, so solutes neither attract nor repel one another, beyond their own images 5 to 10 Å away. Whether the solute would dissolve or precipitate isn't tested. A site is set aside if the boundary rebuilds around it and stays so without the solute. In the small cell one grain can slide about 1 Å towards a solute. Such sites are kept, and their number is rough. A solute with no preference comes out near −0.05 eV, since the sites that are counted can make several monolayers. The boundaries in Ti, hcp Co and Au include twins or other boundaries of low energy, since some that are more general rebuild in the potential. r²SCAN in the DFT code gives hcp Co a fault of −75 mJ/m², against a measured 27 (Korner 1983), and magnetises Pd, which is held nonmagnetic here. The causes are unchecked. A solute with spin starts from one state in each cell, and no lower one is sought. In test cells of non-magnetic metals, of which only Cu's had a grain boundary, other starts lowered none by more than 0.13 eV, except Co in Au (0.7 eV). At the twist boundaries of Ti and hcp Co, the k-mesh lacks some of the cell's symmetry along its long axis, which the DFT code may warn of. The effect wasn't measured.", "values": [{"property": "volume that one dissolved atom adds", "value": -5.83, "unit": "Å³"}, {"property": "free energy of segregation to the boundaries", "value": -2.1, "unit": "eV"}, {"property": "segregation energy at the deepest site that was calculated", "value": -3.04, "unit": "eV"}], "free_energy_of_segregation_eV_by_kelvin": {"400": -2.109, "500": -2.09, "600": -2.071, "700": -2.053, "800": -2.034, "900": -2.016}, "report": "Ta is bcc here, with a = 3.305 Å and a bulk modulus of 202 GPa.\nIn the grain, P (in place of one Ta, 14 neighbours at 2.80–3.35 Å and the next at 4.63) changes the volume by -5.83 Å³, or -32% of one Ta atom's. The learned potential PET-OMat relaxed that cell, and r²SCAN relaxed it further.\nThe energy to move one P from the grain to each site, without vibrations, so that a negative one attracts it. The learned potential PET-OMat picked and first relaxed these sites, and r²SCAN in the DFT code relaxed them further wherever its forces asked for that. A site's number names a place in that clean boundary, and is the same for every solute in this metal. Its count can take in other sites that are nearly alike.\n  Σ11(332) tilt, clean 1.24 J/m² at 0 K:\n    -1.82 eV, counted as 7.8 sites/nm² (in place of one Ta, with the grains slid, 12 neighbours at 2.53–3.41 Å and the next at 4.31)\n    -1.82 eV, counted as 7.8 sites/nm² (interstitial, with like sites only 3.05 Å apart, 10 neighbours at 2.40–3.07 Å and the next at 3.84)\n  Σ5(310) tilt, clean 1.55 J/m² at 0 K:\n    -2.20 eV, counted as 11.6 sites/nm² (in place of one Ta, 0.6 Å from site 2, 10 neighbours at 2.46–2.99 Å and the next at 3.96)\n    -2.19 eV, counted as 11.6 sites/nm² (in place of one Ta, with the grains slid, 10 neighbours at 2.47–3.00 Å and the next at 3.96)\n    Sites set aside, since the metal stayed rebuilt in the potential once the solute was gone: 1.\n  Σ5(210) tilt, clean 1.50 J/m² at 0 K:\n    -3.04 eV, counted as 4.1 sites/nm² (interstitial, with the grains slid, 9 neighbours at 2.47–3.11 Å and the next at 3.88)\n    Sites set aside, since the metal stayed rebuilt in the potential once the solute was gone: 2.\nTo the three boundaries together, at 450 K and a quarter of a monolayer, the free energy of segregation is -2.10 eV. It would be -2.19 without the vibrations and thermal expansion, which are the learned potential's, on the structures that it relaxed.", "cells": [{"cell": "clean grain", "k_mesh": [4, 4, 4], "energy_eV": -1272872.4726593425, "stress_GPa": [[-0.051, 0.0, -0.0], [0.0, -0.051, 0.0], [-0.0, 0.0, -0.051]], "total_site_moment_bohr_magnetons": 0.0, "start_made_by": "the ideal lattice", "start_angstrom": {"symbols": ["Ta", "Ta", "Ta", "Ta", "Ta", "Ta", "Ta", "Ta", "Ta", "Ta", "Ta", "Ta", "Ta", "Ta", "Ta", "Ta", "Ta", "Ta", "Ta", "Ta", "Ta", "Ta", "Ta", "Ta", "Ta", "Ta", "Ta", "Ta", "Ta", "Ta", "Ta", "Ta", "Ta", "Ta", "Ta", "Ta", "Ta", "Ta", "Ta", "Ta", "Ta", "Ta", "Ta", "Ta", "Ta", "Ta", "Ta", "Ta", "Ta", "Ta", "Ta", "Ta", "Ta", "Ta", "Ta", "Ta", "Ta", "Ta", "Ta", "Ta", "Ta", "Ta", "Ta", "Ta", "Ta", "Ta", "Ta", "Ta", "Ta", "Ta", "Ta", "Ta", "Ta", "Ta", "Ta", "Ta", "Ta", "Ta", "Ta", "Ta", "Ta", "Ta", "Ta", "Ta", "Ta", "Ta", "Ta", "Ta", "Ta", "Ta", "Ta", "Ta", "Ta", "Ta", "Ta", "Ta", "Ta", "Ta", "Ta", "Ta", "Ta", "Ta", "Ta", "Ta", "Ta", "Ta", "Ta", "Ta", "Ta", "Ta", "Ta", "Ta", "Ta", "Ta", "Ta", "Ta", "Ta", "Ta", "Ta", "Ta", "Ta", "Ta", "Ta", "Ta", "Ta", "Ta", "Ta", "Ta"], "cell": [[13.2208, 0.0, 0.0], [0.0, 13.2208, 0.0], [0.0, 0.0, 13.2208]], "positions": [[0.0, 0.0, 0.0], [1.6526, 1.6526, 1.6526], [0.0, 0.0, 3.3052], [1.6526, 1.6526, 4.9578], [0.0, 0.0, 6.6104], [1.6526, 1.6526, 8.263], [0.0, 0.0, 9.9156], [1.6526, 1.6526, 11.5682], [0.0, 3.3052, 0.0], [1.6526, 4.9578, 1.6526], [0.0, 3.3052, 3.3052], [1.6526, 4.9578, 4.9578], [0.0, 3.3052, 6.6104], [1.6526, 4.9578, 8.263], [0.0, 3.3052, 9.9156], [1.6526, 4.9578, 11.5682], [0.0, 6.6104, 0.0], [1.6526, 8.263, 1.6526], [0.0, 6.6104, 3.3052], [1.6526, 8.263, 4.9578], [0.0, 6.6104, 6.6104], [1.6526, 8.263, 8.263], [0.0, 6.6104, 9.9156], [1.6526, 8.263, 11.5682], [0.0, 9.9156, 0.0], [1.6526, 11.5682, 1.6526], [0.0, 9.9156, 3.3052], [1.6526, 11.5682, 4.9578], [0.0, 9.9156, 6.6104], [1.6526, 11.5682, 8.263], [0.0, 9.9156, 9.9156], [1.6526, 11.5682, 11.5682], [3.3052, 0.0, 0.0], [4.9578, 1.6526, 1.6526], [3.3052, 0.0, 3.3052], [4.9578, 1.6526, 4.9578], [3.3052, 0.0, 6.6104], [4.9578, 1.6526, 8.263], [3.3052, 0.0, 9.9156], [4.9578, 1.6526, 11.5682], [3.3052, 3.3052, 0.0], [4.9578, 4.9578, 1.6526], [3.3052, 3.3052, 3.3052], [4.9578, 4.9578, 4.9578], [3.3052, 3.3052, 6.6104], [4.9578, 4.9578, 8.263], [3.3052, 3.3052, 9.9156], [4.9578, 4.9578, 11.5682], [3.3052, 6.6104, 0.0], [4.9578, 8.263, 1.6526], [3.3052, 6.6104, 3.3052], [4.9578, 8.263, 4.9578], [3.3052, 6.6104, 6.6104], [4.9578, 8.263, 8.263], [3.3052, 6.6104, 9.9156], [4.9578, 8.263, 11.5682], [3.3052, 9.9156, 0.0], [4.9578, 11.5682, 1.6526], [3.3052, 9.9156, 3.3052], [4.9578, 11.5682, 4.9578], [3.3052, 9.9156, 6.6104], [4.9578, 11.5682, 8.263], [3.3052, 9.9156, 9.9156], [4.9578, 11.5682, 11.5682], [6.6104, 0.0, 0.0], [8.263, 1.6526, 1.6526], [6.6104, 0.0, 3.3052], [8.263, 1.6526, 4.9578], [6.6104, 0.0, 6.6104], [8.263, 1.6526, 8.263], [6.6104, 0.0, 9.9156], [8.263, 1.6526, 11.5682], [6.6104, 3.3052, 0.0], [8.263, 4.9578, 1.6526], [6.6104, 3.3052, 3.3052], [8.263, 4.9578, 4.9578], [6.6104, 3.3052, 6.6104], [8.263, 4.9578, 8.263], [6.6104, 3.3052, 9.9156], [8.263, 4.9578, 11.5682], [6.6104, 6.6104, 0.0], [8.263, 8.263, 1.6526], [6.6104, 6.6104, 3.3052], [8.263, 8.263, 4.9578], [6.6104, 6.6104, 6.6104], [8.263, 8.263, 8.263], [6.6104, 6.6104, 9.9156], [8.263, 8.263, 11.5682], [6.6104, 9.9156, 0.0], [8.263, 11.5682, 1.6526], [6.6104, 9.9156, 3.3052], [8.263, 11.5682, 4.9578], [6.6104, 9.9156, 6.6104], [8.263, 11.5682, 8.263], [6.6104, 9.9156, 9.9156], [8.263, 11.5682, 11.5682], [9.9156, 0.0, 0.0], [11.5682, 1.6526, 1.6526], [9.9156, 0.0, 3.3052], [11.5682, 1.6526, 4.9578], [9.9156, 0.0, 6.6104], [11.5682, 1.6526, 8.263], [9.9156, 0.0, 9.9156], [11.5682, 1.6526, 11.5682], [9.9156, 3.3052, 0.0], [11.5682, 4.9578, 1.6526], [9.9156, 3.3052, 3.3052], [11.5682, 4.9578, 4.9578], [9.9156, 3.3052, 6.6104], [11.5682, 4.9578, 8.263], [9.9156, 3.3052, 9.9156], [11.5682, 4.9578, 11.5682], [9.9156, 6.6104, 0.0], [11.5682, 8.263, 1.6526], [9.9156, 6.6104, 3.3052], [11.5682, 8.263, 4.9578], [9.9156, 6.6104, 6.6104], [11.5682, 8.263, 8.263], [9.9156, 6.6104, 9.9156], [11.5682, 8.263, 11.5682], [9.9156, 9.9156, 0.0], [11.5682, 11.5682, 1.6526], [9.9156, 9.9156, 3.3052], [11.5682, 11.5682, 4.9578], [9.9156, 9.9156, 6.6104], [11.5682, 11.5682, 8.263], [9.9156, 9.9156, 9.9156], [11.5682, 11.5682, 11.5682]]}, "relaxed_by_dft_angstrom": {"symbols": ["Ta", "Ta", "Ta", "Ta", "Ta", "Ta", "Ta", "Ta", "Ta", "Ta", "Ta", "Ta", "Ta", "Ta", "Ta", "Ta", "Ta", "Ta", "Ta", "Ta", "Ta", "Ta", "Ta", "Ta", "Ta", "Ta", "Ta", "Ta", "Ta", "Ta", "Ta", "Ta", "Ta", "Ta", "Ta", "Ta", "Ta", "Ta", "Ta", "Ta", "Ta", "Ta", "Ta", "Ta", "Ta", "Ta", "Ta", "Ta", "Ta", "Ta", "Ta", "Ta", "Ta", "Ta", "Ta", "Ta", "Ta", "Ta", "Ta", "Ta", "Ta", "Ta", "Ta", "Ta", "Ta", "Ta", "Ta", "Ta", "Ta", "Ta", "Ta", "Ta", "Ta", "Ta", "Ta", "Ta", "Ta", "Ta", "Ta", "Ta", "Ta", "Ta", "Ta", "Ta", "Ta", "Ta", "Ta", "Ta", "Ta", "Ta", "Ta", "Ta", "Ta", "Ta", "Ta", "Ta", "Ta", "Ta", "Ta", "Ta", "Ta", "Ta", "Ta", "Ta", "Ta", "Ta", "Ta", "Ta", "Ta", "Ta", "Ta", "Ta", "Ta", "Ta", "Ta", "Ta", "Ta", "Ta", "Ta", "Ta", "Ta", "Ta", "Ta", "Ta", "Ta", "Ta", "Ta", "Ta"], "cell": [[13.2208, 0.0, 0.0], [0.0, 13.2208, 0.0], [0.0, 0.0, 13.2208]], "positions": [[-0.0, -0.0, -0.0], [1.6526, 1.6526, 1.6526], [-0.0, -0.0, 3.3052], [1.6526, 1.6526, 4.9578], [-0.0, -0.0, 6.6104], [1.6526, 1.6526, 8.263], [-0.0, -0.0, 9.9156], [1.6526, 1.6526, 11.5682], [-0.0, 3.3052, -0.0], [1.6526, 4.9578, 1.6526], [-0.0, 3.3052, 3.3052], [1.6526, 4.9578, 4.9578], [-0.0, 3.3052, 6.6104], [1.6526, 4.9578, 8.263], [-0.0, 3.3052, 9.9156], [1.6526, 4.9578, 11.5682], [-0.0, 6.6104, -0.0], [1.6526, 8.263, 1.6526], [-0.0, 6.6104, 3.3052], [1.6526, 8.263, 4.9578], [-0.0, 6.6104, 6.6104], [1.6526, 8.263, 8.263], [-0.0, 6.6104, 9.9156], [1.6526, 8.263, 11.5682], [-0.0, 9.9156, -0.0], [1.6526, 11.5682, 1.6526], [-0.0, 9.9156, 3.3052], [1.6526, 11.5682, 4.9578], [-0.0, 9.9156, 6.6104], [1.6526, 11.5682, 8.263], [-0.0, 9.9156, 9.9156], [1.6526, 11.5682, 11.5682], [3.3052, -0.0, -0.0], [4.9578, 1.6526, 1.6526], [3.3052, -0.0, 3.3052], [4.9578, 1.6526, 4.9578], [3.3052, -0.0, 6.6104], [4.9578, 1.6526, 8.263], [3.3052, -0.0, 9.9156], [4.9578, 1.6526, 11.5682], [3.3052, 3.3052, -0.0], [4.9578, 4.9578, 1.6526], [3.3052, 3.3052, 3.3052], [4.9578, 4.9578, 4.9578], [3.3052, 3.3052, 6.6104], [4.9578, 4.9578, 8.263], [3.3052, 3.3052, 9.9156], [4.9578, 4.9578, 11.5682], [3.3052, 6.6104, -0.0], [4.9578, 8.263, 1.6526], [3.3052, 6.6104, 3.3052], [4.9578, 8.263, 4.9578], [3.3052, 6.6104, 6.6104], [4.9578, 8.263, 8.263], [3.3052, 6.6104, 9.9156], [4.9578, 8.263, 11.5682], [3.3052, 9.9156, -0.0], [4.9578, 11.5682, 1.6526], [3.3052, 9.9156, 3.3052], [4.9578, 11.5682, 4.9578], [3.3052, 9.9156, 6.6104], [4.9578, 11.5682, 8.263], [3.3052, 9.9156, 9.9156], [4.9578, 11.5682, 11.5682], [6.6104, -0.0, -0.0], [8.263, 1.6526, 1.6526], [6.6104, -0.0, 3.3052], [8.263, 1.6526, 4.9578], [6.6104, -0.0, 6.6104], [8.263, 1.6526, 8.263], [6.6104, -0.0, 9.9156], [8.263, 1.6526, 11.5682], [6.6104, 3.3052, -0.0], [8.263, 4.9578, 1.6526], [6.6104, 3.3052, 3.3052], [8.263, 4.9578, 4.9578], [6.6104, 3.3052, 6.6104], [8.263, 4.9578, 8.263], [6.6104, 3.3052, 9.9156], [8.263, 4.9578, 11.5682], [6.6104, 6.6104, -0.0], [8.263, 8.263, 1.6526], [6.6104, 6.6104, 3.3052], [8.263, 8.263, 4.9578], [6.6104, 6.6104, 6.6104], [8.263, 8.263, 8.263], [6.6104, 6.6104, 9.9156], [8.263, 8.263, 11.5682], [6.6104, 9.9156, -0.0], [8.263, 11.5682, 1.6526], [6.6104, 9.9156, 3.3052], [8.263, 11.5682, 4.9578], [6.6104, 9.9156, 6.6104], [8.263, 11.5682, 8.263], [6.6104, 9.9156, 9.9156], [8.263, 11.5682, 11.5682], [9.9156, -0.0, -0.0], [11.5682, 1.6526, 1.6526], [9.9156, -0.0, 3.3052], [11.5682, 1.6526, 4.9578], [9.9156, -0.0, 6.6104], [11.5682, 1.6526, 8.263], [9.9156, -0.0, 9.9156], [11.5682, 1.6526, 11.5682], [9.9156, 3.3052, -0.0], [11.5682, 4.9578, 1.6526], [9.9156, 3.3052, 3.3052], [11.5682, 4.9578, 4.9578], [9.9156, 3.3052, 6.6104], [11.5682, 4.9578, 8.263], [9.9156, 3.3052, 9.9156], [11.5682, 4.9578, 11.5682], [9.9156, 6.6104, -0.0], [11.5682, 8.263, 1.6526], [9.9156, 6.6104, 3.3052], [11.5682, 8.263, 4.9578], [9.9156, 6.6104, 6.6104], [11.5682, 8.263, 8.263], [9.9156, 6.6104, 9.9156], [11.5682, 8.263, 11.5682], [9.9156, 9.9156, -0.0], [11.5682, 11.5682, 1.6526], [9.9156, 9.9156, 3.3052], [11.5682, 11.5682, 4.9578], [9.9156, 9.9156, 6.6104], [11.5682, 11.5682, 8.263], [9.9156, 9.9156, 9.9156], [11.5682, 11.5682, 11.5682]]}}, {"cell": "grain with one P", "site": "in place of one Ta, 14 neighbours at 2.80–3.35 Å and the next at 4.63", "energy_from_the_grain_eV": 0.0, "k_mesh": [4, 4, 4], "energy_eV": -1263687.8766712353, "stress_GPa": [[0.4594, -0.0009, -0.0009], [-0.0009, 0.4594, -0.0009], [-0.0009, -0.0009, 0.4594]], "total_site_moment_bohr_magnetons": 0.0, "start_made_by": "relaxation in the learned potential PET-OMat", "start_angstrom": {"symbols": ["P", "Ta", "Ta", "Ta", "Ta", "Ta", "Ta", "Ta", "Ta", "Ta", "Ta", "Ta", "Ta", "Ta", "Ta", "Ta", "Ta", "Ta", "Ta", "Ta", "Ta", "Ta", "Ta", "Ta", "Ta", "Ta", "Ta", "Ta", "Ta", "Ta", "Ta", "Ta", "Ta", "Ta", "Ta", "Ta", "Ta", "Ta", "Ta", "Ta", "Ta", "Ta", "Ta", "Ta", "Ta", "Ta", "Ta", "Ta", "Ta", "Ta", "Ta", "Ta", "Ta", "Ta", "Ta", "Ta", "Ta", "Ta", "Ta", "Ta", "Ta", "Ta", "Ta", "Ta", "Ta", "Ta", "Ta", "Ta", "Ta", "Ta", "Ta", "Ta", "Ta", "Ta", "Ta", "Ta", "Ta", "Ta", "Ta", "Ta", "Ta", "Ta", "Ta", "Ta", "Ta", "Ta", "Ta", "Ta", "Ta", "Ta", "Ta", "Ta", "Ta", "Ta", "Ta", "Ta", "Ta", "Ta", "Ta", "Ta", "Ta", "Ta", "Ta", "Ta", "Ta", "Ta", "Ta", "Ta", "Ta", "Ta", "Ta", "Ta", "Ta", "Ta", "Ta", "Ta", "Ta", "Ta", "Ta", "Ta", "Ta", "Ta", "Ta", "Ta", "Ta", "Ta", "Ta", "Ta"], "cell": [[13.2208, 0.0, 0.0], [0.0, 13.2208, 0.0], [0.0, 0.0, 13.2208]], "positions": [[-0.024173, -0.023275, -0.020078], [1.626852, 1.62775, 1.630947], [-0.00022, 0.000678, 3.331361], [1.651747, 1.652646, 4.949316], [0.001081, 0.00198, 6.617095], [1.65059, 1.651488, 8.284697], [-0.00019, 0.000708, 9.916325], [1.632857, 1.633755, 11.598168], [-0.00022, 3.328164, 0.003875], [1.651747, 4.946119, 1.655843], [0.001202, 3.294318, 3.297515], [1.650669, 4.957467, 4.960664], [0.000769, 3.29817, 6.616274], [1.650917, 4.957392, 8.268922], [0.001276, 3.296289, 9.93297], [1.652394, 4.946852, 11.57419], [0.001081, 6.613897, 0.005177], [1.65059, 8.2815, 1.654685], [0.000769, 6.613077, 3.301367], [1.650917, 8.265725, 4.960589], [0.000535, 6.611583, 6.61478], [1.651143, 8.265498, 8.268695], [0.00079, 6.612997, 9.928085], [1.650956, 8.280695, 11.575552], [-0.00019, 9.913128, 0.003905], [1.632857, 11.594971, 1.636952], [0.001276, 9.929773, 3.299486], [1.652394, 11.570993, 4.950049], [0.00079, 9.924888, 6.616194], [1.650956, 11.572355, 8.283892], [0.001282, 9.927144, 9.930341], [1.639228, 11.588522, 11.591719], [3.327266, 0.000678, 0.003875], [4.94522, 1.652646, 1.655843], [3.29342, 0.0021, 3.297515], [4.956569, 1.651567, 4.960664], [3.297272, 0.001667, 6.616274], [4.956493, 1.651816, 8.268922], [3.29539, 0.002174, 9.93297], [4.945954, 1.653292, 11.57419], [3.29342, 3.294318, 0.005297], [4.956569, 4.957467, 1.654764], [3.302421, 3.303319, 3.306516], [4.955322, 4.95622, 4.959417], [3.300354, 3.301252, 6.61486], [4.955682, 4.95658, 8.269461], [3.304468, 3.305366, 9.922258], [4.956996, 4.957894, 11.575386], [3.297272, 6.613077, 0.004864], [4.956493, 8.265725, 1.655013], [3.300354, 6.611663, 3.304449], [4.955682, 8.266264, 4.959777], [3.306441, 6.611294, 6.614491], [4.956115, 8.265924, 8.269121], [3.300742, 6.611727, 9.925012], [4.956957, 8.265274, 11.575151], [3.29539, 9.929773, 0.005371], [4.945954, 11.570993, 1.656489], [3.304468, 9.919061, 3.308563], [4.956996, 11.572189, 4.961091], [3.300742, 9.921815, 6.614924], [4.956957, 11.571954, 8.268471], [3.306332, 9.916845, 9.920042], [4.94673, 11.570496, 11.573693], [6.612999, 0.00198, 0.005177], [8.280601, 1.651488, 1.654685], [6.612178, 0.001667, 3.301367], [8.264826, 1.651816, 4.960589], [6.610684, 0.001434, 6.61478], [8.264599, 1.652042, 8.268695], [6.612099, 0.001689, 9.928085], [8.279797, 1.651855, 11.575552], [6.612178, 3.29817, 0.004864], [8.264826, 4.957392, 1.655013], [6.610765, 3.301252, 3.304449], [8.265366, 4.95658, 4.959777], [6.610396, 3.30734, 6.614491], [8.265025, 4.957013, 8.269121], [6.610828, 3.301641, 9.925012], [8.264376, 4.957856, 11.575151], [6.610684, 6.611583, 0.004631], [8.264599, 8.265498, 1.655239], [6.610396, 6.611294, 3.310537], [8.265025, 8.265924, 4.96021], [6.610057, 6.610956, 6.614153], [8.264649, 8.265547, 8.268744], [6.610343, 6.611241, 9.919444], [8.264102, 8.265, 11.575007], [6.612099, 9.924888, 0.004886], [8.279797, 11.572355, 1.655052], [6.610828, 9.921815, 3.304838], [8.264376, 11.571954, 4.961053], [6.610343, 9.916247, 6.614438], [8.264102, 11.57181, 8.268197], [6.610773, 9.921502, 9.924699], [8.278996, 11.571879, 11.575076], [9.91223, 0.000708, 0.003905], [11.594073, 1.633755, 1.636952], [9.928875, 0.002174, 3.299486], [11.570094, 1.653292, 4.950049], [9.923989, 0.001689, 6.616194], [11.571457, 1.651855, 8.283892], [9.926246, 0.00218, 9.930341], [11.587623, 1.640126, 11.591719], [9.928875, 3.296289, 0.005371], [11.570094, 4.946852, 1.656489], [9.918162, 3.305366, 3.308563], [11.57129, 4.957894, 4.961091], [9.920917, 3.301641, 6.614924], [11.571056, 4.957856, 8.268471], [9.915947, 3.30723, 9.920042], [11.569598, 4.947628, 11.573693], [9.923989, 6.612997, 0.004886], [11.571457, 8.280695, 1.655052], [9.920917, 6.611727, 3.304838], [11.571056, 8.265274, 4.961053], [9.915349, 6.611241, 6.614438], [11.570912, 8.265, 8.268197], [9.920604, 6.611671, 9.924699], [11.570981, 8.279894, 11.575076], [9.926246, 9.927144, 0.005377], [11.587623, 11.588522, 1.643323], [9.915947, 9.916845, 3.310427], [11.569598, 11.570496, 4.950825], [9.920604, 9.921502, 6.614868], [11.570981, 11.571879, 8.283091], [9.913792, 9.914691, 9.917888], [11.580911, 11.58181, 11.585007]]}, "relaxed_by_dft_angstrom": {"symbols": ["P", "Ta", "Ta", "Ta", "Ta", "Ta", "Ta", "Ta", "Ta", "Ta", "Ta", "Ta", "Ta", "Ta", "Ta", "Ta", "Ta", "Ta", "Ta", "Ta", "Ta", "Ta", "Ta", "Ta", "Ta", "Ta", "Ta", "Ta", "Ta", "Ta", "Ta", "Ta", "Ta", "Ta", "Ta", "Ta", "Ta", "Ta", "Ta", "Ta", "Ta", "Ta", "Ta", "Ta", "Ta", "Ta", "Ta", "Ta", "Ta", "Ta", "Ta", "Ta", "Ta", "Ta", "Ta", "Ta", "Ta", "Ta", "Ta", "Ta", "Ta", "Ta", "Ta", "Ta", "Ta", "Ta", "Ta", "Ta", "Ta", "Ta", "Ta", "Ta", "Ta", "Ta", "Ta", "Ta", "Ta", "Ta", "Ta", "Ta", "Ta", "Ta", "Ta", "Ta", "Ta", "Ta", "Ta", "Ta", "Ta", "Ta", "Ta", "Ta", "Ta", "Ta", "Ta", "Ta", "Ta", "Ta", "Ta", "Ta", "Ta", "Ta", "Ta", "Ta", "Ta", "Ta", "Ta", "Ta", "Ta", "Ta", "Ta", "Ta", "Ta", "Ta", "Ta", "Ta", "Ta", "Ta", "Ta", "Ta", "Ta", "Ta", "Ta", "Ta", "Ta", "Ta", "Ta", "Ta"], "cell": [[13.2208, 0.0, 0.0], [0.0, 13.2208, 0.0], [0.0, 0.0, 13.2208]], "positions": [[-0.022358, -0.02146, -0.018263], [1.623587, 1.624485, 1.627683], [-0.000457, 0.000441, 3.336131], [1.651977, 1.652875, 4.950476], [0.001739, 0.002637, 6.61657], [1.65119, 1.652088, 8.283319], [-0.000699, 0.000199, 9.905969], [1.628911, 1.629809, 11.599515], [-0.000457, 3.332934, 0.003638], [1.651977, 4.947279, 1.656072], [0.000785, 3.291642, 3.29484], [1.650643, 4.955782, 4.958979], [0.001152, 3.297168, 6.615964], [1.650653, 4.956231, 8.270448], [0.000681, 3.295021, 9.9354], [1.652459, 4.948543, 11.575023], [0.001739, 6.613373, 0.005834], [1.65119, 8.280121, 1.655285], [0.001152, 6.612767, 3.300365], [1.650653, 8.267251, 4.959428], [0.000384, 6.611212, 6.614409], [1.650667, 8.266603, 8.2698], [0.001077, 6.612616, 9.929173], [1.65172, 8.278647, 11.575592], [-0.000699, 9.902772, 0.003396], [1.628911, 11.596318, 1.633006], [0.000681, 9.932203, 3.298218], [1.652459, 11.571826, 4.95174], [0.001077, 9.925976, 6.615813], [1.65172, 11.572395, 8.281844], [0.000594, 9.928402, 9.931599], [1.634538, 11.590394, 11.593591], [3.332036, 0.000441, 0.003638], [4.94638, 1.652875, 1.656072], [3.290744, 0.001683, 3.29484], [4.954883, 1.651541, 4.958979], [3.29627, 0.00205, 6.615964], [4.955333, 1.651551, 8.270448], [3.294123, 0.001579, 9.9354], [4.947644, 1.653358, 11.575023], [3.290744, 3.291642, 0.00488], [4.954883, 4.955782, 1.654738], [3.301973, 3.302872, 3.306069], [4.95598, 4.956879, 4.960076], [3.296583, 3.297482, 6.615232], [4.956257, 4.957155, 8.269749], [3.303457, 3.304355, 9.923862], [4.954909, 4.955808, 11.575917], [3.29627, 6.612767, 0.005247], [4.955333, 8.267251, 1.654748], [3.296583, 6.612035, 3.300679], [4.956257, 8.266552, 4.960352], [3.312207, 6.611565, 6.614762], [4.956536, 8.266152, 8.269349], [3.296375, 6.611878, 9.929242], [4.955343, 8.267044, 11.575777], [3.294123, 9.932203, 0.004776], [4.947644, 11.571826, 1.656555], [3.303457, 9.920665, 3.307552], [4.954909, 11.57272, 4.959005], [3.296375, 9.926045, 6.615075], [4.955343, 11.57258, 8.270241], [3.305071, 9.918881, 9.922078], [4.949026, 11.571167, 11.574364], [6.612474, 0.002637, 0.005834], [8.279223, 1.652088, 1.655285], [6.611869, 0.00205, 3.300365], [8.266353, 1.651551, 4.959428], [6.610314, 0.001282, 6.614409], [8.265705, 1.651566, 8.2698], [6.611718, 0.001976, 9.929173], [8.277749, 1.652618, 11.575592], [6.611869, 3.297168, 0.005247], [8.266353, 4.956231, 1.654748], [6.611137, 3.297482, 3.300679], [8.265653, 4.957155, 4.960352], [6.610667, 3.313105, 6.614762], [8.265253, 4.957434, 8.269349], [6.61098, 3.297273, 9.929242], [8.266146, 4.956242, 11.575777], [6.610314, 6.611212, 0.004479], [8.265705, 8.266603, 1.654763], [6.610667, 6.611565, 3.316302], [8.265253, 8.266152, 4.960631], [6.61059, 6.611489, 6.614686], [8.264846, 8.265744, 8.268941], [6.610582, 6.61148, 9.914362], [8.265538, 8.266436, 11.575644], [6.611718, 9.925976, 0.005173], [8.277749, 11.572395, 1.655815], [6.61098, 9.926045, 3.30047], [8.266146, 11.57258, 4.959439], [6.610582, 9.911165, 6.614677], [8.265538, 11.572447, 8.269633], [6.610855, 9.926066, 9.929263], [8.276168, 11.571734, 11.574931], [9.901873, 0.000199, 0.003396], [11.595419, 1.629809, 1.633006], [9.931305, 0.001579, 3.298218], [11.570928, 1.653358, 4.95174], [9.925078, 0.001976, 6.615813], [11.571496, 1.652618, 8.281844], [9.927503, 0.001492, 9.931599], [11.589495, 1.635436, 11.593591], [9.931305, 3.295021, 0.004776], [11.570928, 4.948543, 1.656555], [9.919767, 3.304355, 3.307552], [11.571822, 4.955808, 4.959005], [9.925146, 3.297273, 6.615075], [11.571682, 4.956242, 8.270241], [9.917982, 3.305969, 9.922078], [11.570269, 4.949924, 11.574364], [9.925078, 6.612616, 0.005173], [11.571496, 8.278647, 1.655815], [9.925146, 6.611878, 3.30047], [11.571682, 8.267044, 4.959439], [9.910266, 6.61148, 6.614677], [11.571549, 8.266436, 8.269633], [9.925168, 6.611753, 9.929263], [11.570836, 8.277067, 11.574931], [9.927503, 9.928402, 0.004689], [11.589495, 11.590394, 1.638633], [9.917982, 9.918881, 3.309166], [11.570269, 11.571167, 4.953121], [9.925168, 9.926066, 6.61495], [11.570836, 11.571734, 8.280264], [9.916122, 9.91702, 9.920217], [11.583338, 11.584236, 11.587433]]}}, {"cell": "clean Σ11(332) tilt boundary", "k_mesh": [4, 6, 1], "energy_eV": -795537.3763485311, "stress_GPa": [[-1.1712, 0.0, -0.0], [0.0, -0.2354, -0.0], [-0.0, -0.0, 0.5971]], "total_site_moment_bohr_magnetons": 0.0, "start_made_by": "relaxation in the learned potential PET-OMat", "start_angstrom": {"symbols": ["Ta", "Ta", "Ta", "Ta", "Ta", "Ta", "Ta", "Ta", "Ta", "Ta", "Ta", "Ta", "Ta", "Ta", "Ta", "Ta", "Ta", "Ta", "Ta", "Ta", "Ta", "Ta", "Ta", "Ta", "Ta", "Ta", "Ta", "Ta", "Ta", "Ta", "Ta", "Ta", "Ta", "Ta", "Ta", "Ta", "Ta", "Ta", "Ta", "Ta", "Ta", "Ta", "Ta", "Ta", "Ta", "Ta", "Ta", "Ta", "Ta", "Ta", "Ta", "Ta", "Ta", "Ta", "Ta", "Ta", "Ta", "Ta", "Ta", "Ta", "Ta", "Ta", "Ta", "Ta", "Ta", "Ta", "Ta", "Ta", "Ta", "Ta", "Ta", "Ta", "Ta", "Ta", "Ta", "Ta", "Ta", "Ta", "Ta", "Ta"], "cell": [[9.348517, -0.0, 0.0], [0.0, 5.481054, 0.0], [0.0, 0.0, 28.438871]], "positions": [[5.85317, 3.288017, 21.998238], [8.190299, 1.697845, 22.157247], [5.85317, 0.303761, 23.309575], [8.190299, 4.204985, 23.75922], [5.85317, 2.772866, 24.645534], [8.190299, 1.244891, 25.220324], [5.85317, 5.255271, 26.006333], [8.190299, 3.755041, 26.669525], [5.85317, 2.259734, 27.398179], [8.190299, 0.774273, 28.089296], [1.178911, 4.753083, 0.368578], [3.51604, 3.267622, 1.059695], [1.178911, 1.772315, 1.788349], [3.51604, 0.272085, 2.45154], [1.178911, 4.282465, 3.23755], [3.51604, 2.75449, 3.81234], [1.178911, 1.322371, 4.698653], [3.51604, 5.223596, 5.148298], [1.178911, 3.829511, 6.300626], [3.51604, 2.239339, 6.459635], [5.85317, 0.54749, 20.679071], [3.51604, 4.438372, 20.520062], [5.85317, 3.044288, 19.367734], [3.51604, 1.464458, 18.918089], [5.85317, 0.032339, 18.031776], [3.51604, 3.985418, 17.456985], [5.85317, 2.514744, 16.670976], [3.51604, 1.014514, 16.007784], [5.85317, 5.000261, 15.27913], [3.51604, 3.5148, 14.588013], [5.85317, 2.012556, 13.86986], [3.51604, 0.527095, 13.178743], [5.85317, 4.512842, 12.450089], [3.51604, 3.012612, 11.786898], [5.85317, 1.541938, 11.000888], [3.51604, 5.495017, 10.426098], [5.85317, 4.062898, 9.539785], [3.51604, 2.483068, 9.09014], [5.85317, 1.088984, 7.937812], [3.51604, 4.979866, 7.778803], [1.178911, 3.288017, 21.998238], [3.51604, 1.697845, 22.157247], [1.178911, 0.303761, 23.309575], [3.51604, 4.204985, 23.75922], [1.178911, 2.772866, 24.645534], [3.51604, 1.244891, 25.220324], [1.178911, 5.255271, 26.006333], [3.51604, 3.755041, 26.669525], [1.178911, 2.259734, 27.398179], [3.51604, 0.774273, 28.089296], [5.85317, 4.753083, 0.368578], [8.190299, 3.267622, 1.059695], [5.85317, 1.772315, 1.788349], [8.190299, 0.272085, 2.45154], [5.85317, 4.282465, 3.23755], [8.190299, 2.75449, 3.81234], [5.85317, 1.322371, 4.698653], [8.190299, 5.223596, 5.148298], [5.85317, 3.829511, 6.300626], [8.190299, 2.239339, 6.459635], [1.178911, 0.54749, 20.679071], [8.190299, 4.438372, 20.520062], [1.178911, 3.044288, 19.367734], [8.190299, 1.464458, 18.918089], [1.178911, 0.032339, 18.031776], [8.190299, 3.985418, 17.456985], [1.178911, 2.514744, 16.670976], [8.190299, 1.014514, 16.007784], [1.178911, 5.000261, 15.27913], [8.190299, 3.5148, 14.588013], [1.178911, 2.012556, 13.86986], [8.190299, 0.527095, 13.178743], [1.178911, 4.512842, 12.450089], [8.190299, 3.012612, 11.786898], [1.178911, 1.541938, 11.000888], [8.190299, 5.495017, 10.426098], [1.178911, 4.062898, 9.539785], [8.190299, 2.483068, 9.09014], [1.178911, 1.088984, 7.937812], [8.190299, 4.979866, 7.778803]]}, "relaxed_by_dft_angstrom": {"symbols": ["Ta", "Ta", "Ta", "Ta", "Ta", "Ta", "Ta", "Ta", "Ta", "Ta", "Ta", "Ta", "Ta", "Ta", "Ta", "Ta", "Ta", "Ta", "Ta", "Ta", "Ta", "Ta", "Ta", "Ta", "Ta", "Ta", "Ta", "Ta", "Ta", "Ta", "Ta", "Ta", "Ta", "Ta", "Ta", "Ta", "Ta", "Ta", "Ta", "Ta", "Ta", "Ta", "Ta", "Ta", "Ta", "Ta", "Ta", "Ta", "Ta", "Ta", "Ta", "Ta", "Ta", "Ta", "Ta", "Ta", "Ta", "Ta", "Ta", "Ta", "Ta", "Ta", "Ta", "Ta", "Ta", "Ta", "Ta", "Ta", "Ta", "Ta", "Ta", "Ta", "Ta", "Ta", "Ta", "Ta", "Ta", "Ta", "Ta", "Ta"], "cell": [[9.348517, 0.0, 0.0], [0.0, 5.481054, 0.0], [0.0, 0.0, 28.438871]], "positions": [[5.85317, 3.276907, 22.007312], [8.190299, 1.690925, 22.125969], [5.85317, 0.286751, 23.280063], [8.190299, 4.209502, 23.778379], [5.85317, 2.76092, 24.634595], [8.190299, 1.24872, 25.24678], [5.85317, 5.25203, 25.992654], [8.190299, 3.761861, 26.69059], [5.85317, 2.259478, 27.392755], [8.190299, 0.776285, 28.102519], [1.178911, 4.751072, 0.355355], [3.51604, 3.267878, 1.065118], [1.178911, 1.765496, 1.767283], [3.51604, 0.275326, 2.46522], [1.178911, 4.278636, 3.211094], [3.51604, 2.766436, 3.823278], [1.178911, 1.317854, 4.679494], [3.51604, 5.240605, 5.17781], [1.178911, 3.836431, 6.331905], [3.51604, 2.250449, 6.450561], [5.85317, 0.53638, 20.669997], [3.51604, 4.431452, 20.55134], [5.85317, 3.027278, 19.397246], [3.51604, 1.468975, 18.89893], [5.85317, 0.020393, 18.042714], [3.51604, 3.989247, 17.430529], [5.85317, 2.511503, 16.684655], [3.51604, 1.021334, 15.986719], [5.85317, 5.000005, 15.284554], [3.51604, 3.516812, 14.57479], [5.85317, 2.010545, 13.883083], [3.51604, 0.527351, 13.17332], [5.85317, 4.506023, 12.471155], [3.51604, 3.015853, 11.773218], [5.85317, 1.538109, 11.027344], [3.51604, 5.506963, 10.41516], [5.85317, 4.058381, 9.558944], [3.51604, 2.500078, 9.060628], [5.85317, 1.095904, 7.906533], [3.51604, 4.990976, 7.787877], [1.178911, 3.276907, 22.007312], [3.51604, 1.690925, 22.125969], [1.178911, 0.286751, 23.280063], [3.51604, 4.209502, 23.778379], [1.178911, 2.76092, 24.634595], [3.51604, 1.24872, 25.24678], [1.178911, 5.25203, 25.992654], [3.51604, 3.761861, 26.69059], [1.178911, 2.259478, 27.392755], [3.51604, 0.776285, 28.102519], [5.85317, 4.751072, 0.355355], [8.190299, 3.267878, 1.065118], [5.85317, 1.765496, 1.767283], [8.190299, 0.275326, 2.46522], [5.85317, 4.278636, 3.211094], [8.190299, 2.766436, 3.823278], [5.85317, 1.317854, 4.679494], [8.190299, 5.240605, 5.17781], [5.85317, 3.836431, 6.331905], [8.190299, 2.250449, 6.450561], [1.178911, 0.53638, 20.669997], [8.190299, 4.431452, 20.55134], [1.178911, 3.027278, 19.397246], [8.190299, 1.468975, 18.89893], [1.178911, 0.020393, 18.042714], [8.190299, 3.989247, 17.430529], [1.178911, 2.511503, 16.684655], [8.190299, 1.021334, 15.986719], [1.178911, 5.000005, 15.284554], [8.190299, 3.516812, 14.57479], [1.178911, 2.010545, 13.883083], [8.190299, 0.527351, 13.17332], [1.178911, 4.506023, 12.471155], [8.190299, 3.015853, 11.773218], [1.178911, 1.538109, 11.027344], [8.190299, 5.506963, 10.41516], [1.178911, 4.058381, 9.558944], [8.190299, 2.500078, 9.060628], [1.178911, 1.095904, 7.906533], [8.190299, 4.990976, 7.787877]]}}, {"cell": "Σ11(332) tilt boundary with one P", "site": "in place of one Ta, with the grains slid, 12 neighbours at 2.53–3.41 Å and the next at 4.31", "energy_from_the_grain_eV": -1.824, "k_mesh": [4, 6, 1], "energy_eV": -786354.5736392728, "stress_GPa": [[0.1237, -0.0, -0.0], [-0.0, 0.3731, -0.2996], [-0.0, -0.2996, 2.0886]], "total_site_moment_bohr_magnetons": 0.0, "start_made_by": "relaxation in the learned potential PET-OMat", "start_angstrom": {"symbols": ["Ta", "Ta", "Ta", "Ta", "Ta", "Ta", "Ta", "Ta", "Ta", "Ta", "Ta", "Ta", "Ta", "Ta", "Ta", "Ta", "Ta", "Ta", "Ta", "Ta", "Ta", "Ta", "Ta", "Ta", "Ta", "Ta", "Ta", "Ta", "Ta", "Ta", "Ta", "Ta", "Ta", "Ta", "Ta", "Ta", "Ta", "Ta", "Ta", "Ta", "Ta", "Ta", "Ta", "Ta", "P", "Ta", "Ta", "Ta", "Ta", "Ta", "Ta", "Ta", "Ta", "Ta", "Ta", "Ta", "Ta", "Ta", "Ta", "Ta", "Ta", "Ta", "Ta", "Ta", "Ta", "Ta", "Ta", "Ta", "Ta", "Ta", "Ta", "Ta", "Ta", "Ta", "Ta", "Ta", "Ta", "Ta", "Ta", "Ta"], "cell": [[9.348517, 0.0, 0.0], [0.0, 5.481054, 0.0], [0.0, 0.0, 28.438871]], "positions": [[5.856868, 2.963591, 22.27599], [8.221941, 1.394687, 21.764269], [5.856868, 0.457679, 23.551792], [8.206519, 4.368124, 23.334211], [5.856868, 3.242052, 24.872456], [8.307621, 1.791057, 24.933931], [5.856868, 5.878476, 26.15955], [8.209751, 4.310682, 26.543851], [5.856868, 2.895687, 27.495176], [8.220563, 1.342836, 28.020808], [1.18261, 5.330913, 0.378516], [3.506467, 3.828988, 1.040172], [1.18261, 2.339677, 1.75809], [3.514753, 0.858898, 2.476339], [1.18261, 4.826195, 3.159316], [3.518146, 3.359769, 3.893389], [1.18261, 1.842676, 4.58675], [3.518984, 5.849465, 5.318616], [1.18261, 4.358287, 6.086208], [3.519599, 2.844584, 6.654662], [5.856868, -0.061156, 20.92406], [3.503471, 3.887419, 20.359155], [5.856868, 2.412653, 19.58873], [3.511821, 0.934862, 18.8739], [5.856868, -0.573041, 18.172877], [3.516565, 3.434737, 17.442592], [5.856868, 1.928644, 16.760592], [3.517947, 0.452668, 16.034713], [5.856868, 4.437599, 15.324745], [3.518752, 2.937148, 14.652071], [5.856868, 1.472004, 13.87272], [3.518887, -0.064464, 13.300105], [5.856868, 3.989099, 12.394945], [3.519451, 2.409013, 11.95925], [5.856868, 1.049315, 10.753642], [3.519748, 4.951995, 10.648198], [5.856868, 3.88789, 9.089196], [3.519762, 2.314222, 9.306081], [5.856868, 1.397274, 7.484167], [3.519326, 5.312854, 8.024363], [1.18261, 2.925821, 22.420535], [3.491796, 1.394687, 21.764269], [1.18261, 0.374119, 23.566416], [3.507218, 4.368124, 23.334211], [1.18261, 3.502193, 24.893018], [3.406116, 1.791057, 24.933931], [1.18261, 5.827698, 26.170367], [3.503986, 4.310682, 26.543851], [1.18261, 2.877366, 27.383837], [3.493173, 1.342836, 28.020808], [5.856868, 5.355081, 0.384879], [8.20727, 3.828988, 1.040172], [5.856868, 2.34534, 1.763609], [8.198984, 0.858898, 2.476339], [5.856868, 4.836179, 3.162419], [8.19559, 3.359769, 3.893389], [5.856868, 1.844237, 4.591093], [8.194753, 5.849465, 5.318616], [5.856868, 4.360484, 6.084555], [8.194138, 2.844584, 6.654662], [1.18261, -0.094375, 20.950807], [8.210265, 3.887419, 20.359155], [1.18261, 2.403845, 19.609378], [8.201916, 0.934862, 18.8739], [1.18261, -0.585813, 18.183278], [8.197172, 3.434737, 17.442592], [1.18261, 1.925687, 16.76902], [8.19579, 0.452668, 16.034713], [1.18261, 4.434689, 15.325218], [8.194984, 2.937148, 14.652071], [1.18261, 1.470767, 13.874941], [8.19485, -0.064464, 13.300105], [1.18261, 3.988063, 12.39545], [8.194286, 2.409013, 11.95925], [1.18261, 1.048679, 10.754025], [8.193988, 4.951995, 10.648198], [1.18261, 3.886988, 9.090095], [8.193975, 2.314222, 9.306081], [1.18261, 1.396653, 7.482886], [8.194411, 5.312854, 8.024363]]}, "relaxed_by_dft_angstrom": {"symbols": ["Ta", "Ta", "Ta", "Ta", "Ta", "Ta", "Ta", "Ta", "Ta", "Ta", "Ta", "Ta", "Ta", "Ta", "Ta", "Ta", "Ta", "Ta", "Ta", "Ta", "Ta", "Ta", "Ta", "Ta", "Ta", "Ta", "Ta", "Ta", "Ta", "Ta", "Ta", "Ta", "Ta", "Ta", "Ta", "Ta", "Ta", "Ta", "Ta", "Ta", "Ta", "Ta", "Ta", "Ta", "P", "Ta", "Ta", "Ta", "Ta", "Ta", "Ta", "Ta", "Ta", "Ta", "Ta", "Ta", "Ta", "Ta", "Ta", "Ta", "Ta", "Ta", "Ta", "Ta", "Ta", "Ta", "Ta", "Ta", "Ta", "Ta", "Ta", "Ta", "Ta", "Ta", "Ta", "Ta", "Ta", "Ta", "Ta", "Ta"], "cell": [[9.348517, 0.0, 0.0], [0.0, 5.481054, 0.0], [0.0, 0.0, 28.438871]], "positions": [[5.856868, 2.952313, 22.276834], [8.223832, 1.402342, 21.794291], [5.856868, 0.406191, 23.579082], [8.217143, 4.338107, 23.324848], [5.856868, 3.140606, 24.875809], [8.342199, 1.770054, 24.913147], [5.856868, 5.830713, 26.171695], [8.217673, 4.293074, 26.511586], [5.856868, 2.879959, 27.481788], [8.220938, 1.337983, 28.013845], [1.18261, 5.321379, 0.378524], [3.5138, 3.829659, 1.035083], [1.18261, 2.337235, 1.766276], [3.516408, 0.860006, 2.46906], [1.18261, 4.826121, 3.168887], [3.51734, 3.345132, 3.878162], [1.18261, 1.83551, 4.586869], [3.5191, 5.827449, 5.294971], [1.18261, 4.340001, 6.035985], [3.52018, 2.828075, 6.664291], [5.856868, -0.044934, 20.947033], [3.511889, 3.901597, 20.329869], [5.856868, 2.439075, 19.567347], [3.513831, 0.94606, 18.885952], [5.856868, -0.549941, 18.172685], [3.514443, 3.441044, 17.467056], [5.856868, 1.945571, 16.762069], [3.517295, 0.461562, 16.053028], [5.856868, 4.447093, 15.346109], [3.519522, 2.958017, 14.650095], [5.856868, 1.491673, 13.892374], [3.51832, -0.02305, 13.28674], [5.856868, 4.024576, 12.40538], [3.520819, 2.457813, 11.937614], [5.856868, 1.079299, 10.729112], [3.519188, 4.972889, 10.651106], [5.856868, 3.87404, 9.129219], [3.517922, 2.288653, 9.315645], [5.856868, 1.374528, 7.494901], [3.520349, 5.298829, 8.029207], [1.18261, 2.924857, 22.437105], [3.489905, 1.402342, 21.794291], [1.18261, 0.370888, 23.587362], [3.496594, 4.338107, 23.324848], [1.18261, 3.504318, 24.904511], [3.371538, 1.770054, 24.913147], [1.18261, 5.823872, 26.187514], [3.496064, 4.293074, 26.511586], [1.18261, 2.871596, 27.369757], [3.492799, 1.337983, 28.013845], [5.856868, 5.356196, 0.385061], [8.199937, 3.829659, 1.035083], [5.856868, 2.352531, 1.771353], [8.197329, 0.860006, 2.46906], [5.856868, 4.837964, 3.172644], [8.196396, 3.345132, 3.878162], [5.856868, 1.842006, 4.587126], [8.194637, 5.827449, 5.294971], [5.856868, 4.340728, 6.02954], [8.193556, 2.828075, 6.664291], [1.18261, -0.093962, 20.975472], [8.201847, 3.901597, 20.329869], [1.18261, 2.418807, 19.591805], [8.199906, 0.94606, 18.885952], [1.18261, -0.564639, 18.188478], [8.199294, 3.441044, 17.467056], [1.18261, 1.936692, 16.767316], [8.196441, 0.461562, 16.053028], [1.18261, 4.443031, 15.338982], [8.194215, 2.958017, 14.650095], [1.18261, 1.492161, 13.895704], [8.195417, -0.02305, 13.28674], [1.18261, 4.022527, 12.401829], [8.192918, 2.457813, 11.937614], [1.18261, 1.081016, 10.728342], [8.194549, 4.972889, 10.651106], [1.18261, 3.879683, 9.117544], [8.195814, 2.288653, 9.315645], [1.18261, 1.376437, 7.490082], [8.193388, 5.298829, 8.029207]]}}, {"cell": "Σ11(332) tilt boundary with one P", "site": "interstitial, with like sites only 3.05 Å apart, 10 neighbours at 2.40–3.07 Å and the next at 3.84", "energy_from_the_grain_eV": -1.822, "k_mesh": [4, 6, 1], "energy_eV": -796298.654411481, "stress_GPa": [[-1.5433, -0.0, -0.0], [-0.0, -1.2492, 0.2977], [-0.0, 0.2977, -3.2916]], "total_site_moment_bohr_magnetons": 0.0, "start_made_by": "relaxation in the learned potential PET-OMat", "start_angstrom": {"symbols": ["Ta", "Ta", "Ta", "Ta", "Ta", "Ta", "Ta", "Ta", "Ta", "Ta", "Ta", "Ta", "Ta", "Ta", "Ta", "Ta", "Ta", "Ta", "Ta", "Ta", "Ta", "Ta", "Ta", "Ta", "Ta", "Ta", "Ta", "Ta", "Ta", "Ta", "Ta", "Ta", "Ta", "Ta", "Ta", "Ta", "Ta", "Ta", "Ta", "Ta", "Ta", "Ta", "Ta", "Ta", "Ta", "Ta", "Ta", "Ta", "Ta", "Ta", "Ta", "Ta", "Ta", "Ta", "Ta", "Ta", "Ta", "Ta", "Ta", "Ta", "Ta", "Ta", "Ta", "Ta", "Ta", "Ta", "Ta", "Ta", "Ta", "Ta", "Ta", "Ta", "Ta", "Ta", "Ta", "Ta", "Ta", "Ta", "Ta", "Ta", "P"], "cell": [[9.348517, 0.0, 0.0], [0.0, 5.481054, 0.0], [0.0, 0.0, 28.438871]], "positions": [[5.850704, 3.129014, 21.914079], [8.188852, 1.555414, 22.273683], [5.850704, 0.112091, 23.19471], [8.191988, 4.089592, 23.783849], [5.850704, 2.60556, 24.541815], [8.196458, 1.123964, 25.225729], [5.850704, 5.103604, 25.908649], [8.203862, 3.631702, 26.62905], [5.850704, 2.125716, 27.274857], [8.214741, 0.641354, 28.024045], [1.176446, 4.636223, 0.30608], [3.470205, 3.144037, 0.973641], [1.176446, 1.641722, 1.730391], [3.478724, 0.14753, 2.384453], [1.176446, 4.154826, 3.191176], [3.474184, 2.6612, 3.756983], [1.176446, 1.181585, 4.651089], [3.513763, 5.116606, 5.168643], [1.176446, 3.712657, 6.395161], [3.598773, 2.106621, 6.489211], [5.850704, 0.595877, 20.612002], [3.512683, 4.498, 20.726222], [5.850704, 3.256898, 19.338796], [3.512685, 1.690438, 19.072137], [5.850704, 0.2569, 18.030458], [3.510079, 4.187467, 17.517469], [5.850704, 2.727104, 16.705758], [3.506708, 1.220708, 16.082828], [5.850704, 5.209364, 15.354514], [3.495755, 3.716921, 14.669064], [5.850704, 2.207909, 13.9943], [3.4809, 0.722182, 13.269029], [5.850704, 4.699735, 12.642995], [3.493507, 3.219483, 11.892496], [5.850704, 1.718245, 11.290798], [3.48825, 5.683922, 10.487572], [5.850704, 4.284814, 9.917937], [3.307881, 2.616702, 9.156683], [5.850704, 1.868438, 8.463655], [3.952356, 4.926204, 7.84859], [1.176446, 3.134641, 21.921726], [3.512557, 1.555414, 22.273683], [1.176446, 0.121113, 23.201949], [3.50942, 4.089592, 23.783849], [1.176446, 2.614627, 24.558047], [3.50495, 1.123964, 25.225729], [1.176446, 5.1167, 25.932169], [3.497547, 3.631702, 26.62905], [1.176446, 2.137649, 27.336157], [3.486668, 0.641354, 28.024045], [5.850704, 4.610816, 0.214382], [8.231204, 3.144037, 0.973641], [5.850704, 1.64484, 1.492729], [8.222685, 0.14753, 2.384453], [5.850704, 4.093805, 2.938419], [8.227224, 2.6612, 3.756983], [5.850704, 1.163912, 4.101701], [8.187645, 5.116606, 5.168643], [5.850704, 3.558952, 5.79421], [8.102636, 2.106621, 6.489211], [1.176446, 0.599467, 20.615992], [8.188726, 4.498, 20.726222], [1.176446, 3.25916, 19.341893], [8.188724, 1.690438, 19.072137], [1.176446, 0.261773, 18.031551], [8.191329, 4.187467, 17.517469], [1.176446, 2.733287, 16.700947], [8.194701, 1.220708, 16.082828], [1.176446, 5.218927, 15.338709], [8.205653, 3.716921, 14.669064], [1.176446, 2.216152, 13.955168], [8.220509, 0.722182, 13.269029], [1.176446, 4.687235, 12.555453], [8.207902, 3.219483, 11.892496], [1.176446, 1.698102, 11.092456], [8.213158, 5.683922, 10.487572], [1.176446, 4.279709, 9.598545], [8.393528, 2.616702, 9.156683], [1.176446, 0.929391, 7.620956], [7.749053, 4.926204, 7.84859], [5.850704, 0.53286, 6.418007]]}, "relaxed_by_dft_angstrom": {"symbols": ["Ta", "Ta", "Ta", "Ta", "Ta", "Ta", "Ta", "Ta", "Ta", "Ta", "Ta", "Ta", "Ta", "Ta", "Ta", "Ta", "Ta", "Ta", "Ta", "Ta", "Ta", "Ta", "Ta", "Ta", "Ta", "Ta", "Ta", "Ta", "Ta", "Ta", "Ta", "Ta", "Ta", "Ta", "Ta", "Ta", "Ta", "Ta", "Ta", "Ta", "Ta", "Ta", "Ta", "Ta", "Ta", "Ta", "Ta", "Ta", "Ta", "Ta", "Ta", "Ta", "Ta", "Ta", "Ta", "Ta", "Ta", "Ta", "Ta", "Ta", "Ta", "Ta", "Ta", "Ta", "Ta", "Ta", "Ta", "Ta", "Ta", "Ta", "Ta", "Ta", "Ta", "Ta", "Ta", "Ta", "Ta", "Ta", "Ta", "Ta", "P"], "cell": [[9.348517, 0.0, 0.0], [0.0, 5.481054, 0.0], [0.0, 0.0, 28.438871]], "positions": [[5.850704, 3.076612, 21.864776], [8.189233, 1.534682, 22.333881], [5.850704, 0.084712, 23.199573], [8.190007, 4.067842, 23.789701], [5.850704, 2.588996, 24.530879], [8.192721, 1.110715, 25.217074], [5.850704, 5.085332, 25.909566], [8.202026, 3.614501, 26.609627], [5.850704, 2.114389, 27.264051], [8.213754, 0.624814, 28.008792], [1.176446, 4.621606, 0.307945], [3.477546, 3.12222, 0.963004], [1.176446, 1.635586, 1.742817], [3.478748, 0.128415, 2.369624], [1.176446, 4.130623, 3.207732], [3.472756, 2.625742, 3.748594], [1.176446, 1.150353, 4.643852], [3.501292, 5.077173, 5.140946], [1.176446, 3.702171, 6.316553], [3.589209, 2.105022, 6.509289], [5.850704, 0.562113, 20.610955], [3.513203, 4.467409, 20.713445], [5.850704, 3.271714, 19.287382], [3.511668, 1.697089, 19.147332], [5.850704, 0.272729, 18.036673], [3.512005, 4.204303, 17.534455], [5.850704, 2.737587, 16.697014], [3.510573, 1.235954, 16.085083], [5.850704, 5.224929, 15.365949], [3.497102, 3.743463, 14.666172], [5.850704, 2.228872, 13.992558], [3.482025, 0.752673, 13.27504], [5.850704, 4.732096, 12.631397], [3.491777, 3.253452, 11.904247], [5.850704, 1.753116, 11.261206], [3.488075, 5.714741, 10.502268], [5.850704, 4.36696, 9.908517], [3.297104, 2.643155, 9.196023], [5.850704, 1.942969, 8.496804], [3.906449, 4.941754, 7.837206], [1.176446, 3.084024, 21.865748], [3.512175, 1.534682, 22.333881], [1.176446, 0.094226, 23.197476], [3.511401, 4.067842, 23.789701], [1.176446, 2.597815, 24.537398], [3.508687, 1.110715, 25.217074], [1.176446, 5.098312, 25.933812], [3.499383, 3.614501, 26.609627], [1.176446, 2.125617, 27.321801], [3.487654, 0.624814, 28.008792], [5.850704, 4.602207, 0.224458], [8.223862, 3.12222, 0.963004], [5.850704, 1.634035, 1.522332], [8.222661, 0.128415, 2.369624], [5.850704, 4.082486, 2.966629], [8.228652, 2.625742, 3.748594], [5.850704, 1.149131, 4.127865], [8.200117, 5.077173, 5.140946], [5.850704, 3.552691, 5.779319], [8.1122, 2.105022, 6.509289], [1.176446, 0.562117, 20.608919], [8.188206, 4.467409, 20.713445], [1.176446, 3.277858, 19.291332], [8.189741, 1.697089, 19.147332], [1.176446, 0.279154, 18.035006], [8.189403, 4.204303, 17.534455], [1.176446, 2.748604, 16.69167], [8.190836, 1.235954, 16.085083], [1.176446, 5.239431, 15.34449], [8.204307, 3.743463, 14.666172], [1.176446, 2.247039, 13.951608], [8.219384, 0.752673, 13.27504], [1.176446, 4.726538, 12.559731], [8.209632, 3.253452, 11.904247], [1.176446, 1.726435, 11.089808], [8.213333, 5.714741, 10.502268], [1.176446, 4.342344, 9.604991], [8.404305, 2.643155, 9.196023], [1.176446, 0.903626, 7.597807], [7.79496, 4.941754, 7.837206], [5.850704, 0.554097, 6.451138]]}}, {"cell": "clean Σ5(310) tilt boundary", "k_mesh": [3, 3, 2], "energy_eV": -1073966.1591123475, "stress_GPa": [[4.445, -0.6152, -0.0], [-0.6152, 2.4712, -0.0], [-0.0, -0.0, -0.3537]], "total_site_moment_bohr_magnetons": 0.0, "start_made_by": "relaxation in the learned potential PET-OMat", "start_angstrom": {"symbols": ["Ta", "Ta", "Ta", "Ta", "Ta", "Ta", "Ta", "Ta", "Ta", "Ta", "Ta", "Ta", "Ta", "Ta", "Ta", "Ta", "Ta", "Ta", "Ta", "Ta", "Ta", "Ta", "Ta", "Ta", "Ta", "Ta", "Ta", "Ta", "Ta", "Ta", "Ta", "Ta", "Ta", "Ta", "Ta", "Ta", "Ta", "Ta", "Ta", "Ta", "Ta", "Ta", "Ta", "Ta", "Ta", "Ta", "Ta", "Ta", "Ta", "Ta", "Ta", "Ta", "Ta", "Ta", "Ta", "Ta", "Ta", "Ta", "Ta", "Ta", "Ta", "Ta", "Ta", "Ta", "Ta", "Ta", "Ta", "Ta", "Ta", "Ta", "Ta", "Ta", "Ta", "Ta", "Ta", "Ta", "Ta", "Ta", "Ta", "Ta", "Ta", "Ta", "Ta", "Ta", "Ta", "Ta", "Ta", "Ta", "Ta", "Ta", "Ta", "Ta", "Ta", "Ta", "Ta", "Ta", "Ta", "Ta", "Ta", "Ta", "Ta", "Ta", "Ta", "Ta", "Ta", "Ta", "Ta", "Ta"], "cell": [[9.9156, 0.0, 0.0], [0.0, 10.45196, 0.0], [0.0, 0.0, 19.384134]], "positions": [[1.905677, 3.169323, 15.113275], [3.270764, 1.072866, 16.340495], [3.306898, 4.195458, 17.277204], [1.675744, 2.128927, 18.342843], [9.922451, 0.007897, 19.390489], [3.295758, 3.112848, 1.054], [1.664604, 1.046316, 2.11964], [1.700738, 4.168909, 3.056348], [3.065825, 2.072451, 4.283569], [1.079377, 0.556333, 13.975636], [4.097064, 3.685856, 12.748415], [2.480598, 1.582468, 11.811707], [2.502044, 4.741917, 10.746067], [0.833151, 2.620887, 9.698422], [2.469458, 0.499858, 8.650776], [2.490904, 3.659306, 7.585136], [0.874438, 1.555919, 6.648428], [3.892125, 4.685441, 5.421208], [3.558277, 8.395303, 15.113275], [4.923364, 6.298846, 16.340495], [4.959498, 9.421438, 17.277204], [3.328344, 7.354907, 18.342843], [1.659451, 5.233877, 19.390489], [4.948358, 8.338828, 1.054], [3.317204, 6.272296, 2.11964], [3.353338, 9.394889, 3.056348], [4.718425, 7.298431, 4.283569], [2.731977, 5.782313, 13.975636], [5.749664, 8.911836, 12.748415], [4.133198, 6.808448, 11.811707], [4.154644, 9.967897, 10.746067], [2.485751, 7.846867, 9.698422], [4.122058, 5.725838, 8.650776], [4.143504, 8.885286, 7.585136], [2.527038, 6.781899, 6.648428], [5.544725, 9.911421, 5.421208], [5.210877, 3.169323, 15.113275], [6.575964, 1.072866, 16.340495], [6.612098, 4.195458, 17.277204], [4.980944, 2.128927, 18.342843], [3.312051, 0.007897, 19.390489], [6.600958, 3.112848, 1.054], [4.969804, 1.046316, 2.11964], [5.005938, 4.168909, 3.056348], [6.371025, 2.072451, 4.283569], [4.384577, 0.556333, 13.975636], [7.402264, 3.685856, 12.748415], [5.785798, 1.582468, 11.811707], [5.807244, 4.741917, 10.746067], [4.138351, 2.620887, 9.698422], [5.774658, 0.499858, 8.650776], [5.796104, 3.659306, 7.585136], [4.179638, 1.555919, 6.648428], [7.197325, 4.685441, 5.421208], [6.863477, 8.395303, 15.113275], [8.228564, 6.298846, 16.340495], [8.264698, 9.421438, 17.277204], [6.633544, 7.354907, 18.342843], [4.964651, 5.233877, 19.390489], [8.253558, 8.338828, 1.054], [6.622404, 6.272296, 2.11964], [6.658538, 9.394889, 3.056348], [8.023625, 7.298431, 4.283569], [6.037177, 5.782313, 13.975636], [9.054864, 8.911836, 12.748415], [7.438398, 6.808448, 11.811707], [7.459844, 9.967897, 10.746067], [5.790951, 7.846867, 9.698422], [7.427258, 5.725838, 8.650776], [7.448704, 8.885286, 7.585136], [5.832238, 6.781899, 6.648428], [8.849925, 9.911421, 5.421208], [8.516077, 3.169323, 15.113275], [9.881164, 1.072866, 16.340495], [9.917298, 4.195458, 17.277204], [8.286144, 2.128927, 18.342843], [6.617251, 0.007897, 19.390489], [9.906158, 3.112848, 1.054], [8.275004, 1.046316, 2.11964], [8.311138, 4.168909, 3.056348], [9.676225, 2.072451, 4.283569], [7.689777, 0.556333, 13.975636], [0.791864, 3.685856, 12.748415], [9.090998, 1.582468, 11.811707], [9.112444, 4.741917, 10.746067], [7.443551, 2.620887, 9.698422], [9.079858, 0.499858, 8.650776], [9.101304, 3.659306, 7.585136], [7.484838, 1.555919, 6.648428], [0.586925, 4.685441, 5.421208], [0.253077, 8.395303, 15.113275], [1.618164, 6.298846, 16.340495], [1.654298, 9.421438, 17.277204], [0.023144, 7.354907, 18.342843], [8.269851, 5.233877, 19.390489], [1.643158, 8.338828, 1.054], [9.927604, 6.272296, 2.11964], [0.048138, 9.394889, 3.056348], [1.413225, 7.298431, 4.283569], [9.342377, 5.782313, 13.975636], [2.444464, 8.911836, 12.748415], [0.827998, 6.808448, 11.811707], [0.849444, 9.967897, 10.746067], [9.096151, 7.846867, 9.698422], [0.816858, 5.725838, 8.650776], [0.838304, 8.885286, 7.585136], [9.137438, 6.781899, 6.648428], [2.239525, 9.911421, 5.421208]]}, "relaxed_by_dft_angstrom": {"symbols": ["Ta", "Ta", "Ta", "Ta", "Ta", "Ta", "Ta", "Ta", "Ta", "Ta", "Ta", "Ta", "Ta", "Ta", "Ta", "Ta", "Ta", "Ta", "Ta", "Ta", "Ta", "Ta", "Ta", "Ta", "Ta", "Ta", "Ta", "Ta", "Ta", "Ta", "Ta", "Ta", "Ta", "Ta", "Ta", "Ta", "Ta", "Ta", "Ta", "Ta", "Ta", "Ta", "Ta", "Ta", "Ta", "Ta", "Ta", "Ta", "Ta", "Ta", "Ta", "Ta", "Ta", "Ta", "Ta", "Ta", "Ta", "Ta", "Ta", "Ta", "Ta", "Ta", "Ta", "Ta", "Ta", "Ta", "Ta", "Ta", "Ta", "Ta", "Ta", "Ta", "Ta", "Ta", "Ta", "Ta", "Ta", "Ta", "Ta", "Ta", "Ta", "Ta", "Ta", "Ta", "Ta", "Ta", "Ta", "Ta", "Ta", "Ta", "Ta", "Ta", "Ta", "Ta", "Ta", "Ta", "Ta", "Ta", "Ta", "Ta", "Ta", "Ta", "Ta", "Ta", "Ta", "Ta", "Ta", "Ta"], "cell": [[9.9156, 0.0, 0.0], [0.0, 10.45196, 0.0], [0.0, 0.0, 19.384134]], "positions": [[1.894236, 3.07881, 15.076923], [3.283706, 1.064273, 16.367725], [3.313852, 4.16955, 17.258926], [1.668382, 2.124021, 18.364263], [9.922451, 0.007897, 19.390489], [3.30312, 3.117753, 1.03258], [1.65765, 1.072225, 2.137918], [1.687796, 4.177501, 3.029118], [3.077266, 2.162964, 4.31992], [1.067936, 0.46582, 14.011987], [4.110006, 3.677263, 12.721185], [2.487552, 1.55656, 11.829985], [2.494682, 4.737011, 10.724647], [0.833151, 2.620887, 9.698422], [2.47682, 0.504763, 8.672196], [2.48395, 3.685215, 7.566859], [0.861496, 1.564511, 6.675658], [3.903566, 4.775954, 5.384856], [3.546836, 8.30479, 15.076923], [4.936306, 6.290253, 16.367725], [4.966452, 9.39553, 17.258926], [3.320982, 7.350001, 18.364263], [1.659451, 5.233877, 19.390489], [4.95572, 8.343733, 1.03258], [3.31025, 6.298205, 2.137918], [3.340396, 9.403481, 3.029118], [4.729866, 7.388944, 4.31992], [2.720536, 5.6918, 14.011987], [5.762606, 8.903243, 12.721185], [4.140152, 6.78254, 11.829985], [4.147282, 9.962991, 10.724647], [2.485751, 7.846867, 9.698422], [4.12942, 5.730743, 8.672196], [4.13655, 8.911195, 7.566859], [2.514096, 6.790491, 6.675658], [5.556166, 10.001934, 5.384856], [5.199436, 3.07881, 15.076923], [6.588906, 1.064273, 16.367725], [6.619052, 4.16955, 17.258926], [4.973582, 2.124021, 18.364263], [3.312051, 0.007897, 19.390489], [6.60832, 3.117753, 1.03258], [4.96285, 1.072225, 2.137918], [4.992996, 4.177501, 3.029118], [6.382466, 2.162964, 4.31992], [4.373136, 0.46582, 14.011987], [7.415206, 3.677263, 12.721185], [5.792752, 1.55656, 11.829985], [5.799882, 4.737011, 10.724647], [4.138351, 2.620887, 9.698422], [5.78202, 0.504763, 8.672196], [5.78915, 3.685215, 7.566859], [4.166696, 1.564511, 6.675658], [7.208766, 4.775954, 5.384856], [6.852036, 8.30479, 15.076923], [8.241506, 6.290253, 16.367725], [8.271652, 9.39553, 17.258926], [6.626182, 7.350001, 18.364263], [4.964651, 5.233877, 19.390489], [8.26092, 8.343733, 1.03258], [6.61545, 6.298205, 2.137918], [6.645596, 9.403481, 3.029118], [8.035066, 7.388944, 4.31992], [6.025736, 5.6918, 14.011987], [9.067806, 8.903243, 12.721185], [7.445352, 6.78254, 11.829985], [7.452482, 9.962991, 10.724647], [5.790951, 7.846867, 9.698422], [7.43462, 5.730743, 8.672196], [7.44175, 8.911195, 7.566859], [5.819296, 6.790491, 6.675658], [8.861366, 10.001934, 5.384856], [8.504636, 3.07881, 15.076923], [9.894106, 1.064273, 16.367725], [9.924252, 4.16955, 17.258926], [8.278782, 2.124021, 18.364263], [6.617251, 0.007897, 19.390489], [9.91352, 3.117753, 1.03258], [8.26805, 1.072225, 2.137918], [8.298196, 4.177501, 3.029118], [9.687666, 2.162964, 4.31992], [7.678336, 0.46582, 14.011987], [0.804806, 3.677263, 12.721185], [9.097952, 1.55656, 11.829985], [9.105082, 4.737011, 10.724647], [7.443551, 2.620887, 9.698422], [9.08722, 0.504763, 8.672196], [9.09435, 3.685215, 7.566859], [7.471896, 1.564511, 6.675658], [0.598366, 4.775954, 5.384856], [0.241636, 8.30479, 15.076923], [1.631106, 6.290253, 16.367725], [1.661252, 9.39553, 17.258926], [0.015782, 7.350001, 18.364263], [8.269851, 5.233877, 19.390489], [1.65052, 8.343733, 1.03258], [9.92065, 6.298205, 2.137918], [0.035196, 9.403481, 3.029118], [1.424666, 7.388944, 4.31992], [9.330936, 5.6918, 14.011987], [2.457406, 8.903243, 12.721185], [0.834952, 6.78254, 11.829985], [0.842082, 9.962991, 10.724647], [9.096151, 7.846867, 9.698422], [0.82422, 5.730743, 8.672196], [0.83135, 8.911195, 7.566859], [9.124496, 6.790491, 6.675658], [2.250966, 10.001934, 5.384856]]}}, {"cell": "Σ5(310) tilt boundary with one P", "site": "in place of one Ta, 0.6 Å from site 2, 10 neighbours at 2.46–2.99 Å and the next at 3.96", "energy_from_the_grain_eV": -2.198, "k_mesh": [3, 3, 2], "energy_eV": -1064783.7066883142, "stress_GPa": [[3.8945, -0.4189, 0.4504], [-0.4189, 2.6295, 0.3292], [0.4504, 0.3292, 1.1834]], "total_site_moment_bohr_magnetons": 0.0, "start_made_by": "relaxation in the learned potential PET-OMat", "start_angstrom": {"symbols": ["Ta", "Ta", "Ta", "Ta", "Ta", "Ta", "Ta", "Ta", "Ta", "Ta", "Ta", "Ta", "Ta", "Ta", "Ta", "Ta", "P", "Ta", "Ta", "Ta", "Ta", "Ta", "Ta", "Ta", "Ta", "Ta", "Ta", "Ta", "Ta", "Ta", "Ta", "Ta", "Ta", "Ta", "Ta", "Ta", "Ta", "Ta", "Ta", "Ta", "Ta", "Ta", "Ta", "Ta", "Ta", "Ta", "Ta", "Ta", "Ta", "Ta", "Ta", "Ta", "Ta", "Ta", "Ta", "Ta", "Ta", "Ta", "Ta", "Ta", "Ta", "Ta", "Ta", "Ta", "Ta", "Ta", "Ta", "Ta", "Ta", "Ta", "Ta", "Ta", "Ta", "Ta", "Ta", "Ta", "Ta", "Ta", "Ta", "Ta", "Ta", "Ta", "Ta", "Ta", "Ta", "Ta", "Ta", "Ta", "Ta", "Ta", "Ta", "Ta", "Ta", "Ta", "Ta", "Ta", "Ta", "Ta", "Ta", "Ta", "Ta", "Ta", "Ta", "Ta", "Ta", "Ta", "Ta", "Ta"], "cell": [[9.9156, 0.0, 0.0], [0.0, 10.45196, 0.0], [0.0, 0.0, 19.384134]], "positions": [[1.902034, 3.083534, 15.072482], [3.315897, 1.076701, 16.390573], [3.353645, 4.180935, 17.28335], [1.724141, 2.150009, 18.403616], [9.988343, 0.04664, 19.427458], [3.376855, 3.151718, 1.07228], [1.75541, 1.131785, 2.21455], [1.81517, 4.210941, 3.194824], [3.456061, 2.179681, 4.193728], [1.044872, 0.461633, 14.006918], [4.037564, 3.634154, 12.695134], [2.407679, 1.514026, 11.761711], [2.407017, 4.663747, 10.664342], [0.744203, 2.569058, 9.635601], [2.390696, 0.506511, 8.592873], [2.152664, 3.335321, 7.049386], [0.363396, 1.323472, 6.986019], [4.113233, 4.725495, 5.422968], [3.522899, 8.320005, 15.094425], [4.970047, 6.301254, 16.378495], [5.006376, 9.400322, 17.268623], [3.374022, 7.372103, 18.394901], [1.727177, 5.272418, 19.434637], [4.99787, 8.365677, 1.063612], [3.346765, 6.349779, 2.195741], [3.417475, 9.448606, 3.1856], [4.940345, 7.3468, 4.252081], [2.697468, 5.688337, 14.002571], [5.67225, 8.849564, 12.762207], [4.066108, 6.728159, 11.773816], [4.065061, 9.907258, 10.720124], [2.40759, 7.811898, 9.635084], [4.002531, 5.637956, 8.591127], [4.015839, 8.921621, 7.47926], [2.478033, 6.707155, 6.596369], [5.636485, 9.997112, 5.357564], [5.178528, 3.083701, 15.071977], [6.617242, 1.079007, 16.374343], [6.667369, 4.172328, 17.252055], [5.032213, 2.140943, 18.366669], [3.371882, 0.031807, 19.406557], [6.713555, 3.1345, 1.028913], [5.081421, 1.062044, 2.109472], [5.115695, 4.222095, 3.006547], [6.564037, 2.175663, 4.292808], [4.285194, 0.484973, 13.992062], [7.358873, 3.639393, 12.729048], [5.708624, 1.519976, 11.831069], [5.712098, 4.678948, 10.70269], [4.017952, 2.581173, 9.61147], [5.704206, 0.449899, 8.728517], [5.797121, 3.655158, 7.581191], [4.31437, 1.550925, 6.650322], [7.229115, 4.817265, 5.38526], [6.872801, 8.27397, 15.090595], [8.290282, 6.293363, 16.382868], [8.31278, 9.406421, 17.270012], [6.677878, 7.364805, 18.366039], [5.028131, 5.255352, 19.395117], [8.334386, 8.368263, 1.030241], [6.714249, 6.318403, 2.105169], [6.737236, 9.425642, 3.014121], [8.153475, 7.414359, 4.285301], [5.990222, 5.668755, 14.005579], [9.020311, 8.837466, 12.756267], [7.38338, 6.728618, 11.831148], [7.335159, 9.885607, 10.810115], [5.676708, 7.799618, 9.69203], [7.347822, 5.699475, 8.701955], [7.342483, 8.903822, 7.62479], [5.759576, 6.799564, 6.713641], [8.836261, 10.044312, 5.385222], [8.539404, 3.049721, 15.065948], [9.936776, 1.074225, 16.396104], [9.973659, 4.181537, 17.270849], [8.340653, 2.147084, 18.381332], [6.682688, 0.022004, 19.389758], [10.033381, 3.165574, 1.093797], [8.375993, 1.146141, 2.192277], [8.406246, 4.171867, 3.057479], [9.978583, 2.291739, 4.560995], [7.661005, 0.429641, 14.027033], [0.759875, 3.637034, 12.69671], [9.029509, 1.510976, 11.835349], [9.041062, 4.676126, 10.689976], [7.357368, 2.585952, 9.735048], [8.935816, 0.415799, 8.828958], [9.078864, 3.672135, 7.484229], [7.479793, 1.534807, 6.741126], [0.36299, 5.183719, 5.230884], [0.262555, 8.297313, 15.09507], [1.6775, 6.302136, 16.392948], [1.700314, 9.408771, 17.293081], [0.073698, 7.371391, 18.39756], [8.35176, 5.248097, 19.395334], [1.743772, 8.404947, 1.094265], [10.024224, 6.332205, 2.201757], [0.078607, 9.537234, 3.038234], [1.373847, 7.743651, 4.413787], [9.340861, 5.658268, 14.020921], [2.400326, 8.853011, 12.717907], [0.781213, 6.723597, 11.786828], [0.77147, 9.8957, 10.735676], [9.022029, 7.802436, 9.717237], [0.792228, 5.644526, 8.590501], [0.778593, 8.938136, 7.54473], [9.013556, 6.8829, 6.77655], [2.042887, 10.571764, 5.480192]]}, "relaxed_by_dft_angstrom": {"symbols": ["Ta", "Ta", "Ta", "Ta", "Ta", "Ta", "Ta", "Ta", "Ta", "Ta", "Ta", "Ta", "Ta", "Ta", "Ta", "Ta", "P", "Ta", "Ta", "Ta", "Ta", "Ta", "Ta", "Ta", "Ta", "Ta", "Ta", "Ta", "Ta", "Ta", "Ta", "Ta", "Ta", "Ta", "Ta", "Ta", "Ta", "Ta", "Ta", "Ta", "Ta", "Ta", "Ta", "Ta", "Ta", "Ta", "Ta", "Ta", "Ta", "Ta", "Ta", "Ta", "Ta", "Ta", "Ta", "Ta", "Ta", "Ta", "Ta", "Ta", "Ta", "Ta", "Ta", "Ta", "Ta", "Ta", "Ta", "Ta", "Ta", "Ta", "Ta", "Ta", "Ta", "Ta", "Ta", "Ta", "Ta", "Ta", "Ta", "Ta", "Ta", "Ta", "Ta", "Ta", "Ta", "Ta", "Ta", "Ta", "Ta", "Ta", "Ta", "Ta", "Ta", "Ta", "Ta", "Ta", "Ta", "Ta", "Ta", "Ta", "Ta", "Ta", "Ta", "Ta", "Ta", "Ta", "Ta", "Ta"], "cell": [[9.9156, 0.0, 0.0], [0.0, 10.45196, 0.0], [0.0, 0.0, 19.384134]], "positions": [[1.974481, 3.046787, 15.091659], [3.41215, 1.116859, 16.431778], [3.38563, 4.253088, 17.301234], [1.780978, 2.213883, 18.421455], [10.051081, 0.09549, 19.433564], [3.408334, 3.209023, 1.100674], [1.810013, 1.15939, 2.189515], [1.863749, 4.273437, 3.255915], [3.454041, 2.151858, 4.176057], [0.897012, 0.510083, 13.938362], [3.983385, 3.568675, 12.687723], [2.321311, 1.501259, 11.730301], [2.351309, 4.603894, 10.677158], [0.700384, 2.515457, 9.606821], [2.341546, 0.444145, 8.555165], [2.110721, 3.286313, 6.961675], [0.341834, 1.328546, 6.973026], [4.109183, 4.675838, 5.408128], [3.610497, 8.285409, 15.074342], [5.045539, 6.328034, 16.409049], [5.081947, 9.440616, 17.262282], [3.425442, 7.433055, 18.397592], [1.784507, 5.330461, 19.454559], [5.047937, 8.417183, 1.094011], [3.391359, 6.402103, 2.227044], [3.481178, 9.50501, 3.249575], [5.081439, 7.321829, 4.228013], [2.762402, 5.642679, 14.004701], [5.615907, 8.836267, 12.802516], [3.991024, 6.71978, 11.759648], [4.004314, 9.864365, 10.731034], [2.35891, 7.74876, 9.631535], [3.940176, 5.572422, 8.588715], [3.96927, 8.879279, 7.474964], [2.463552, 6.647298, 6.582165], [5.621709, 9.942132, 5.374613], [5.134571, 3.133408, 15.090768], [6.659864, 1.140906, 16.365413], [6.733784, 4.213552, 17.245168], [5.097944, 2.202178, 18.361097], [3.439421, 0.0801, 19.414023], [6.758788, 3.183167, 1.03447], [5.131298, 1.094636, 2.103426], [5.155741, 4.274065, 3.009308], [6.556475, 2.171421, 4.272477], [4.083104, 0.506642, 13.926048], [7.284303, 3.606041, 12.759693], [5.669664, 1.468366, 11.839447], [5.659724, 4.630443, 10.702755], [3.974422, 2.518011, 9.58367], [5.644407, 0.402517, 8.707411], [5.764429, 3.614419, 7.578056], [4.284785, 1.533201, 6.635875], [7.23506, 4.799156, 5.412531], [6.964721, 8.231231, 15.085876], [8.383791, 6.334161, 16.437873], [8.352017, 9.474194, 17.28501], [6.73538, 7.430149, 18.38252], [5.075623, 5.311043, 19.404511], [8.391188, 8.420317, 1.046469], [6.77873, 6.347537, 2.082324], [6.814114, 9.472742, 3.048331], [8.215829, 7.399122, 4.261017], [5.850706, 5.716279, 13.942018], [8.979059, 8.781158, 12.723576], [7.293373, 6.716685, 11.80804], [7.271035, 9.84807, 10.796657], [5.624027, 7.751541, 9.691959], [7.304987, 5.640334, 8.700847], [7.28813, 8.857686, 7.612764], [5.687392, 6.753499, 6.745413], [8.829148, 10.008631, 5.395757], [8.59331, 3.03861, 15.064778], [10.013038, 1.105553, 16.421523], [10.057005, 4.225831, 17.26647], [8.396357, 2.208856, 18.379243], [6.7385, 0.076243, 19.395305], [10.070764, 3.217198, 1.124384], [8.409054, 1.179745, 2.183881], [8.437711, 4.224328, 3.074915], [9.973193, 2.229962, 4.524931], [7.724012, 0.394639, 14.020613], [0.698801, 3.623261, 12.763818], [8.96735, 1.506121, 11.803698], [8.998533, 4.629444, 10.713772], [7.308332, 2.532196, 9.734684], [8.894149, 0.362207, 8.784359], [9.029219, 3.64445, 7.503498], [7.449017, 1.521728, 6.710333], [0.314962, 5.126933, 5.264812], [0.197597, 8.368804, 15.11284], [1.713791, 6.374729, 16.375031], [1.778694, 9.449864, 17.279298], [0.153999, 7.43629, 18.395124], [8.423966, 5.293964, 19.400404], [1.80628, 8.459431, 1.109318], [10.083114, 6.367757, 2.191569], [0.147693, 9.590002, 3.06058], [1.358093, 7.710659, 4.421781], [9.126452, 5.704953, 13.953255], [2.31324, 8.815693, 12.753909], [0.74953, 6.674095, 11.796623], [0.729021, 9.846694, 10.717398], [8.963173, 7.74083, 9.720756], [0.755733, 5.567383, 8.578857], [0.746973, 8.867753, 7.538818], [8.975054, 6.856457, 6.784877], [2.001961, 10.541184, 5.50104]]}}, {"cell": "Σ5(310) tilt boundary with one P", "site": "in place of one Ta, with the grains slid, 10 neighbours at 2.47–3.00 Å and the next at 3.96", "energy_from_the_grain_eV": -2.186, "k_mesh": [3, 3, 2], "energy_eV": -1064783.6980813837, "stress_GPa": [[3.9506, 0.4342, -0.5035], [0.4342, 2.6649, 0.3298], [-0.5035, 0.3298, 1.1523]], "total_site_moment_bohr_magnetons": 0.0, "start_made_by": "relaxation in the learned potential PET-OMat", "start_angstrom": {"symbols": ["Ta", "Ta", "Ta", "Ta", "Ta", "Ta", "Ta", "Ta", "Ta", "Ta", "Ta", "Ta", "Ta", "Ta", "Ta", "Ta", "Ta", "Ta", "Ta", "Ta", "Ta", "Ta", "Ta", "Ta", "Ta", "Ta", "Ta", "Ta", "Ta", "Ta", "Ta", "Ta", "Ta", "Ta", "Ta", "Ta", "Ta", "Ta", "Ta", "Ta", "Ta", "Ta", "Ta", "Ta", "Ta", "Ta", "Ta", "Ta", "Ta", "Ta", "Ta", "Ta", "Ta", "Ta", "Ta", "Ta", "Ta", "Ta", "Ta", "Ta", "Ta", "Ta", "Ta", "Ta", "Ta", "P", "Ta", "Ta", "Ta", "Ta", "Ta", "Ta", "Ta", "Ta", "Ta", "Ta", "Ta", "Ta", "Ta", "Ta", "Ta", "Ta", "Ta", "Ta", "Ta", "Ta", "Ta", "Ta", "Ta", "Ta", "Ta", "Ta", "Ta", "Ta", "Ta", "Ta", "Ta", "Ta", "Ta", "Ta", "Ta", "Ta", "Ta", "Ta", "Ta", "Ta", "Ta", "Ta"], "cell": [[9.9156, 0.0, 0.0], [0.0, 10.45196, 0.0], [0.0, 0.0, 19.384134]], "positions": [[1.816663, 3.560745, 15.258115], [3.434024, 1.565054, 16.270126], [3.410983, 4.709546, 17.261382], [1.720104, 2.602453, 18.341427], [9.994321, 0.487224, 19.341371], [3.367076, 3.675391, 1.038293], [1.646545, 1.580369, 1.997999], [1.872385, 4.695149, 3.195278], [2.695455, 2.18457, 4.406424], [1.621406, 0.515781, 14.155934], [3.920865, 3.125162, 12.884977], [2.468351, 1.042102, 11.663164], [2.485827, 4.220888, 10.711068], [0.687197, 2.220743, 9.761729], [2.377121, 0.058363, 8.663805], [2.406169, 3.196341, 7.588239], [0.738441, 1.106397, 6.605088], [4.050128, 4.295864, 5.534002], [3.438188, 8.808846, 15.252954], [5.096548, 6.737984, 16.184148], [5.032595, 9.927597, 17.261586], [3.37475, 7.836755, 18.346367], [1.73718, 5.719059, 19.368841], [5.011638, 8.892222, 1.019024], [3.293076, 6.803591, 2.001376], [3.575035, 9.962373, 3.178751], [4.374039, 7.430066, 4.379707], [3.241657, 5.690724, 14.114873], [5.527547, 8.346352, 12.887336], [4.189603, 6.303292, 11.634719], [4.032929, 9.425596, 10.668398], [2.389634, 7.409251, 9.625054], [4.057815, 5.272313, 8.618916], [4.027383, 8.44135, 7.480608], [2.380762, 6.31577, 6.546962], [5.712709, 9.550301, 5.510078], [5.105347, 3.609888, 15.208618], [6.743413, 1.549163, 16.173791], [6.731813, 4.677777, 17.196897], [5.044153, 2.611269, 18.341357], [3.383131, 0.496119, 19.371125], [6.673109, 3.66462, 1.018644], [4.966681, 1.591554, 1.993062], [5.244149, 4.738051, 3.205359], [6.055399, 2.199926, 4.386661], [4.828377, 0.451097, 14.12137], [6.970859, 2.756932, 13.03857], [5.722139, 0.957877, 11.600781], [5.77005, 4.205099, 10.809035], [4.032677, 2.161082, 9.650914], [5.720471, 0.054907, 8.637173], [5.733859, 3.198148, 7.599504], [4.055315, 1.106147, 6.545111], [7.36814, 4.299483, 5.570217], [6.694807, 8.697932, 15.227622], [8.389991, 6.74792, 16.159336], [8.358137, 9.889424, 17.195599], [6.680204, 7.811396, 18.308583], [5.045635, 5.713485, 19.354804], [8.314712, 8.888593, 0.994681], [6.613946, 6.809632, 1.977538], [6.876131, 9.935775, 3.174476], [7.672771, 7.393409, 4.400789], [6.651382, 5.571902, 13.847249], [8.646694, 7.821318, 12.790192], [6.988134, 6.516121, 11.392125], [7.384026, 9.392996, 10.747997], [5.620578, 7.44596, 9.522249], [7.360604, 5.288616, 8.716466], [7.380169, 8.428711, 7.556152], [5.700304, 6.323879, 6.539826], [9.007919, 9.534277, 5.550779], [8.429613, 3.569921, 15.070296], [9.982449, 1.532002, 16.178475], [9.990654, 4.689401, 17.217009], [8.334739, 2.585504, 18.301481], [6.694502, 0.489099, 19.338592], [9.968844, 3.664152, 1.005449], [8.269655, 1.580383, 1.982323], [8.515492, 4.696624, 3.196472], [9.324608, 2.164252, 4.407175], [7.969162, 0.121573, 13.994779], [0.799578, 3.211516, 12.849705], [9.101259, 1.131675, 11.777787], [8.757152, 4.547953, 11.248351], [7.391313, 2.216386, 9.76117], [9.022, 0.044521, 8.719562], [9.015613, 3.210498, 7.625106], [7.368442, 1.11121, 6.590368], [0.729647, 4.301248, 5.571502], [0.118058, 8.78402, 15.078274], [1.798892, 6.820282, 16.263281], [1.696044, 9.930123, 17.22661], [0.063948, 7.826121, 18.328054], [8.345462, 5.709282, 19.331205], [1.706654, 8.898567, 1.021002], [9.908628, 6.806232, 1.983879], [0.215114, 9.907568, 3.172861], [0.988147, 7.36519, 4.420442], [10.042001, 5.680942, 14.207521], [2.331994, 8.397096, 12.913658], [1.027735, 6.290404, 11.728151], [0.7055, 9.405794, 10.814251], [8.990601, 7.352668, 9.763403], [0.716791, 5.275491, 8.744367], [0.758778, 8.419451, 7.572529], [8.995566, 6.320508, 6.616767], [2.362666, 9.537365, 5.501106]]}, "relaxed_by_dft_angstrom": {"symbols": ["Ta", "Ta", "Ta", "Ta", "Ta", "Ta", "Ta", "Ta", "Ta", "Ta", "Ta", "Ta", "Ta", "Ta", "Ta", "Ta", "Ta", "Ta", "Ta", "Ta", "Ta", "Ta", "Ta", "Ta", "Ta", "Ta", "Ta", "Ta", "Ta", "Ta", "Ta", "Ta", "Ta", "Ta", "Ta", "Ta", "Ta", "Ta", "Ta", "Ta", "Ta", "Ta", "Ta", "Ta", "Ta", "Ta", "Ta", "Ta", "Ta", "Ta", "Ta", "Ta", "Ta", "Ta", "Ta", "Ta", "Ta", "Ta", "Ta", "Ta", "Ta", "Ta", "Ta", "Ta", "Ta", "P", "Ta", "Ta", "Ta", "Ta", "Ta", "Ta", "Ta", "Ta", "Ta", "Ta", "Ta", "Ta", "Ta", "Ta", "Ta", "Ta", "Ta", "Ta", "Ta", "Ta", "Ta", "Ta", "Ta", "Ta", "Ta", "Ta", "Ta", "Ta", "Ta", "Ta", "Ta", "Ta", "Ta", "Ta", "Ta", "Ta", "Ta", "Ta", "Ta", "Ta", "Ta", "Ta"], "cell": [[9.9156, 0.0, 0.0], [0.0, 10.45196, 0.0], [0.0, 0.0, 19.384134]], "positions": [[1.841381, 3.587341, 15.321667], [3.461512, 1.515594, 16.248325], [3.443883, 4.681734, 17.295005], [1.758813, 2.55332, 18.309185], [10.022723, 0.433066, 19.316963], [3.414625, 3.650263, 1.080536], [1.725308, 1.530447, 1.924354], [1.809899, 4.70976, 3.230631], [2.571385, 2.141398, 4.379581], [1.757423, 0.536134, 14.099273], [3.931573, 3.062047, 12.917351], [2.392588, 1.102251, 11.588304], [2.467936, 4.243121, 10.75098], [0.642388, 2.282619, 9.746569], [2.329102, 0.10543, 8.641291], [2.365767, 3.226509, 7.63184], [0.698941, 1.14081, 6.572676], [3.991758, 4.248216, 5.575544], [3.499484, 8.840732, 15.286092], [5.095508, 6.681163, 16.148084], [5.07554, 9.895944, 17.285021], [3.420296, 7.788668, 18.321806], [1.781331, 5.664682, 19.355291], [5.034473, 8.841667, 1.045813], [3.339853, 6.723824, 1.974976], [3.658604, 10.069841, 3.246097], [4.434905, 7.466126, 4.306903], [3.250296, 5.687715, 14.059685], [5.522961, 8.29903, 12.93563], [4.151096, 6.333933, 11.6203], [3.9907, 9.45048, 10.719057], [2.348228, 7.452599, 9.625443], [4.015584, 5.323605, 8.597095], [3.977065, 8.461381, 7.534235], [2.376907, 6.388623, 6.496689], [5.685456, 9.52784, 5.608571], [5.124297, 3.636353, 15.256194], [6.767, 1.49592, 16.139544], [6.757227, 4.646584, 17.206203], [5.106481, 2.570605, 18.315706], [3.418207, 0.436096, 19.333054], [6.738799, 3.638814, 1.063377], [5.058745, 1.533247, 1.899988], [5.279854, 4.814753, 3.265891], [5.854185, 2.153017, 4.368008], [4.895186, 0.45706, 14.067888], [6.923545, 2.733997, 13.06634], [5.677938, 0.999838, 11.547397], [5.732594, 4.211424, 10.825829], [4.009056, 2.21359, 9.632386], [5.667791, 0.114907, 8.610692], [5.70383, 3.227147, 7.619458], [3.998959, 1.141298, 6.522727], [7.318462, 4.234229, 5.571085], [6.747798, 8.721431, 15.272853], [8.414522, 6.705069, 16.140398], [8.405282, 9.857566, 17.221317], [6.733926, 7.769096, 18.281711], [5.078374, 5.65842, 19.337464], [8.372373, 8.866243, 1.047884], [6.691745, 6.755449, 1.914877], [6.801822, 9.945091, 3.214702], [7.545697, 7.357054, 4.378271], [6.667237, 5.627804, 13.808173], [8.614819, 7.774459, 12.828028], [6.959242, 6.526686, 11.361324], [7.365446, 9.440784, 10.790116], [5.597074, 7.493478, 9.546726], [7.320953, 5.341625, 8.725609], [7.349118, 8.462599, 7.616592], [5.676653, 6.352406, 6.526527], [8.938841, 9.493567, 5.587431], [8.469713, 3.58898, 15.07327], [9.992409, 1.462096, 16.104519], [10.008746, 4.656759, 17.228303], [8.382958, 2.535193, 18.261263], [6.751187, 0.431858, 19.321631], [9.983509, 3.610073, 1.02652], [8.310984, 1.494703, 1.959651], [8.589735, 4.810195, 3.245529], [9.392292, 2.2196, 4.317061], [7.948256, 0.145735, 13.90929], [0.812229, 3.189002, 12.91819], [9.08157, 1.202668, 11.759128], [8.726976, 4.570536, 11.369794], [7.376997, 2.285595, 9.753824], [8.980958, 0.107381, 8.701083], [8.97222, 3.253593, 7.655181], [7.372213, 1.182858, 6.536843], [0.689552, 4.289488, 5.647358], [0.168047, 8.812279, 15.08331], [1.816353, 6.770705, 16.228207], [1.731055, 9.899512, 17.23712], [0.123009, 7.786241, 18.303519], [8.378728, 5.654066, 19.292599], [1.764202, 8.874172, 1.069442], [10.004728, 6.749836, 1.902912], [0.289993, 10.013499, 3.255672], [0.808295, 7.344568, 4.399257], [10.064183, 5.710771, 14.158395], [2.320818, 8.363908, 12.959708], [0.98629, 6.322507, 11.697326], [0.67197, 9.429261, 10.857383], [8.960932, 7.412206, 9.7789], [0.677542, 5.337748, 8.748963], [0.71068, 8.445606, 7.603591], [8.942588, 6.357608, 6.600394], [2.318388, 9.474665, 5.531969]]}}, {"cell": "clean Σ5(210) tilt boundary", "k_mesh": [3, 5, 2], "energy_eV": -835308.8032134116, "stress_GPa": [[0.7953, 0.0157, -0.1755], [0.0157, 1.0416, 0.3076], [-0.1755, 0.3076, 0.9779]], "total_site_moment_bohr_magnetons": 0.0, "start_made_by": "relaxation in the learned potential PET-OMat", "start_angstrom": {"symbols": ["Ta", "Ta", "Ta", "Ta", "Ta", "Ta", "Ta", "Ta", "Ta", "Ta", "Ta", "Ta", "Ta", "Ta", "Ta", "Ta", "Ta", "Ta", "Ta", "Ta", "Ta", "Ta", "Ta", "Ta", "Ta", "Ta", "Ta", "Ta", "Ta", "Ta", "Ta", "Ta", "Ta", "Ta", "Ta", "Ta", "Ta", "Ta", "Ta", "Ta", "Ta", "Ta", "Ta", "Ta", "Ta", "Ta", "Ta", "Ta", "Ta", "Ta", "Ta", "Ta", "Ta", "Ta", "Ta", "Ta", "Ta", "Ta", "Ta", "Ta", "Ta", "Ta", "Ta", "Ta", "Ta", "Ta", "Ta", "Ta", "Ta", "Ta", "Ta", "Ta", "Ta", "Ta", "Ta", "Ta", "Ta", "Ta", "Ta", "Ta", "Ta", "Ta", "Ta", "Ta"], "cell": [[9.9156, 0.0, 0.0], [0.0, 7.390652, -0.0], [-0.110173, -1.354953, 21.16825]], "positions": [[2.331821, 5.720113, 16.46456], [0.707757, 3.437848, 17.27122], [2.367544, 1.198331, 17.72173], [0.707716, -0.966713, 18.577754], [2.358245, 4.180233, 19.387665], [0.709623, 1.94522, 20.054784], [2.362654, -0.242961, 20.779695], [0.817582, 6.259807, 0.418793], [2.470614, 4.071626, 1.143704], [0.821991, 1.836613, 1.810823], [2.47252, 6.983559, 2.620734], [0.812692, 4.818515, 3.476759], [2.47248, 2.578999, 3.927269], [0.848415, 0.296733, 4.733928], [2.388651, 2.924441, 15.149951], [0.732901, 0.554519, 15.19056], [2.448808, 5.698879, 13.828199], [0.764346, 3.420771, 13.027837], [2.407358, 1.151519, 12.613244], [0.765947, 6.351472, 11.695096], [2.420421, 4.150055, 10.894097], [0.759815, 1.866792, 10.304392], [2.41429, -0.334626, 9.503392], [0.772878, 4.865328, 8.585244], [2.41589, 2.596075, 8.170651], [0.731429, 0.317967, 7.370289], [2.447335, 5.462327, 6.007928], [0.791585, 3.092405, 6.048538], [5.637021, 5.720113, 16.46456], [4.012957, 3.437848, 17.27122], [5.672744, 1.198331, 17.72173], [4.012916, -0.966713, 18.577754], [5.663445, 4.180233, 19.387665], [4.014823, 1.94522, 20.054784], [5.667854, -0.242961, 20.779695], [4.122782, 6.259807, 0.418793], [5.775814, 4.071626, 1.143704], [4.127191, 1.836613, 1.810823], [5.77772, 6.983559, 2.620734], [4.117892, 4.818515, 3.476759], [5.77768, 2.578999, 3.927269], [4.153615, 0.296733, 4.733928], [5.693851, 2.924441, 15.149951], [4.038101, 0.554519, 15.19056], [5.754008, 5.698879, 13.828199], [4.069546, 3.420771, 13.027837], [5.712558, 1.151519, 12.613244], [4.071147, 6.351472, 11.695096], [5.725621, 4.150055, 10.894097], [4.065015, 1.866792, 10.304392], [5.71949, -0.334626, 9.503392], [4.078078, 4.865328, 8.585244], [5.72109, 2.596075, 8.170651], [4.036629, 0.317967, 7.370289], [5.752535, 5.462327, 6.007928], [4.096785, 3.092405, 6.048538], [8.942221, 5.720113, 16.46456], [7.318157, 3.437848, 17.27122], [8.977944, 1.198331, 17.72173], [7.318116, -0.966713, 18.577754], [8.968645, 4.180233, 19.387665], [7.320023, 1.94522, 20.054784], [8.973054, -0.242961, 20.779695], [7.427982, 6.259807, 0.418793], [9.081014, 4.071626, 1.143704], [7.432391, 1.836613, 1.810823], [9.08292, 6.983559, 2.620734], [7.423092, 4.818515, 3.476759], [9.08288, 2.578999, 3.927269], [7.458815, 0.296733, 4.733928], [8.999051, 2.924441, 15.149951], [7.343301, 0.554519, 15.19056], [9.059208, 5.698879, 13.828199], [7.374746, 3.420771, 13.027837], [9.017758, 1.151519, 12.613244], [7.376347, 6.351472, 11.695096], [9.030821, 4.150055, 10.894097], [7.370215, 1.866792, 10.304392], [9.02469, -0.334626, 9.503392], [7.383278, 4.865328, 8.585244], [9.02629, 2.596075, 8.170651], [7.341829, 0.317967, 7.370289], [9.057735, 5.462327, 6.007928], [7.401985, 3.092405, 6.048538]]}, "relaxed_by_dft_angstrom": {"symbols": ["Ta", "Ta", "Ta", "Ta", "Ta", "Ta", "Ta", "Ta", "Ta", "Ta", "Ta", "Ta", "Ta", "Ta", "Ta", "Ta", "Ta", "Ta", "Ta", "Ta", "Ta", "Ta", "Ta", "Ta", "Ta", "Ta", "Ta", "Ta", "Ta", "Ta", "Ta", "Ta", "Ta", "Ta", "Ta", "Ta", "Ta", "Ta", "Ta", "Ta", "Ta", "Ta", "Ta", "Ta", "Ta", "Ta", "Ta", "Ta", "Ta", "Ta", "Ta", "Ta", "Ta", "Ta", "Ta", "Ta", "Ta", "Ta", "Ta", "Ta", "Ta", "Ta", "Ta", "Ta", "Ta", "Ta", "Ta", "Ta", "Ta", "Ta", "Ta", "Ta", "Ta", "Ta", "Ta", "Ta", "Ta", "Ta", "Ta", "Ta", "Ta", "Ta", "Ta", "Ta"], "cell": [[9.9156, 0.0, 0.0], [0.0, 7.390652, 0.0], [-0.110173, -1.354953, 21.16825]], "positions": [[2.364726, 5.75536, 16.463257], [0.719216, 3.47511, 17.212908], [2.372584, 1.212873, 17.732911], [0.716067, -0.950375, 18.573926], [2.365039, 4.183487, 19.363281], [0.711628, 1.952813, 20.061091], [2.363083, -0.239271, 20.784407], [0.817154, 6.256117, 0.414081], [2.468608, 4.064034, 1.137398], [0.815198, 1.833359, 1.835207], [2.464169, 6.967221, 2.624562], [0.807653, 4.803973, 3.465577], [2.461021, 2.541736, 3.985581], [0.815511, 0.261486, 4.735232], [2.391079, 2.833322, 15.153283], [0.73687, 0.506057, 15.173899], [2.424393, 5.732761, 13.83112], [0.758031, 3.450797, 13.090516], [2.407962, 1.176406, 12.5863], [0.762352, 6.370511, 11.702015], [2.417459, 4.134384, 10.928939], [0.762777, 1.882463, 10.269549], [2.417885, -0.353665, 9.496474], [0.772275, 4.84044, 8.612188], [2.422205, 2.56605, 8.107973], [0.755844, 0.284086, 7.367368], [2.443366, 5.51079, 6.024589], [0.789157, 3.183525, 6.045205], [5.669926, 5.75536, 16.463257], [4.024416, 3.47511, 17.212908], [5.677784, 1.212873, 17.732911], [4.021267, -0.950375, 18.573926], [5.670239, 4.183487, 19.363281], [4.016828, 1.952813, 20.061091], [5.668283, -0.239271, 20.784407], [4.122354, 6.256117, 0.414081], [5.773808, 4.064034, 1.137398], [4.120398, 1.833359, 1.835207], [5.769369, 6.967221, 2.624562], [4.112853, 4.803973, 3.465577], [5.766221, 2.541736, 3.985581], [4.120711, 0.261486, 4.735232], [5.696279, 2.833322, 15.153283], [4.04207, 0.506057, 15.173899], [5.729593, 5.732761, 13.83112], [4.063231, 3.450797, 13.090516], [5.713162, 1.176406, 12.5863], [4.067552, 6.370511, 11.702015], [5.722659, 4.134384, 10.928939], [4.067977, 1.882463, 10.269549], [5.723085, -0.353665, 9.496474], [4.077475, 4.84044, 8.612188], [5.727405, 2.56605, 8.107973], [4.061044, 0.284086, 7.367368], [5.748566, 5.51079, 6.024589], [4.094357, 3.183525, 6.045205], [8.975126, 5.75536, 16.463257], [7.329616, 3.47511, 17.212908], [8.982984, 1.212873, 17.732911], [7.326467, -0.950375, 18.573926], [8.975439, 4.183487, 19.363281], [7.322028, 1.952813, 20.061091], [8.973483, -0.239271, 20.784407], [7.427554, 6.256117, 0.414081], [9.079008, 4.064034, 1.137398], [7.425598, 1.833359, 1.835207], [9.074569, 6.967221, 2.624562], [7.418053, 4.803973, 3.465577], [9.071421, 2.541736, 3.985581], [7.425911, 0.261486, 4.735232], [9.001479, 2.833322, 15.153283], [7.34727, 0.506057, 15.173899], [9.034793, 5.732761, 13.83112], [7.368431, 3.450797, 13.090516], [9.018362, 1.176406, 12.5863], [7.372752, 6.370511, 11.702015], [9.027859, 4.134384, 10.928939], [7.373177, 1.882463, 10.269549], [9.028285, -0.353665, 9.496474], [7.382675, 4.84044, 8.612188], [9.032605, 2.56605, 8.107973], [7.366244, 0.284086, 7.367368], [9.053766, 5.51079, 6.024589], [7.399557, 3.183525, 6.045205]]}}, {"cell": "Σ5(210) tilt boundary with one P", "site": "interstitial, with the grains slid, 9 neighbours at 2.47–3.11 Å and the next at 3.88", "energy_from_the_grain_eV": -3.04, "k_mesh": [3, 5, 2], "energy_eV": -836071.5019059816, "stress_GPa": [[-0.6613, 0.0005, -0.2439], [0.0005, -0.0131, 0.2388], [-0.2439, 0.2388, -0.8542]], "total_site_moment_bohr_magnetons": 0.0, "start_made_by": "relaxation in the learned potential PET-OMat", "start_angstrom": {"symbols": ["Ta", "Ta", "Ta", "Ta", "Ta", "Ta", "Ta", "Ta", "Ta", "Ta", "Ta", "Ta", "Ta", "Ta", "Ta", "Ta", "Ta", "Ta", "Ta", "Ta", "Ta", "Ta", "Ta", "Ta", "Ta", "Ta", "Ta", "Ta", "Ta", "Ta", "Ta", "Ta", "Ta", "Ta", "Ta", "Ta", "Ta", "Ta", "Ta", "Ta", "Ta", "Ta", "Ta", "Ta", "Ta", "Ta", "Ta", "Ta", "Ta", "Ta", "Ta", "Ta", "Ta", "Ta", "Ta", "Ta", "Ta", "Ta", "Ta", "Ta", "Ta", "Ta", "Ta", "Ta", "Ta", "Ta", "Ta", "Ta", "Ta", "Ta", "Ta", "Ta", "Ta", "Ta", "Ta", "Ta", "Ta", "Ta", "Ta", "Ta", "Ta", "Ta", "Ta", "Ta", "P"], "cell": [[9.9156, 0.0, 0.0], [0.0, 7.390652, 0.0], [-0.110173, -1.354953, 21.16825]], "positions": [[2.397801, 5.059766, 16.259689], [0.757921, 2.894793, 17.125975], [2.360562, 0.59715, 17.930482], [0.708279, -1.609133, 18.584472], [2.364917, 3.577911, 19.300448], [0.70085, 1.328829, 20.121569], [2.352958, -0.858504, 20.841416], [0.806049, 5.646326, 0.331199], [2.456692, 3.391406, 1.126473], [0.797114, 1.234878, 2.008461], [2.448872, 6.372917, 2.439397], [0.804696, 4.096783, 3.208221], [2.436215, 1.865066, 4.578382], [0.760756, -0.498041, 4.542713], [2.329051, 2.036551, 14.977729], [0.715182, -0.201641, 15.769675], [2.367231, 6.80218, 13.648446], [0.761607, 4.394586, 13.812393], [2.466924, 2.119141, 12.245976], [0.779372, 7.198932, 11.506684], [2.417221, 4.909771, 11.121865], [0.80932, 2.7514, 10.035754], [2.435013, 0.485168, 9.34069], [0.772684, 5.61491, 8.803641], [2.435839, 3.415818, 7.852557], [0.80289, 1.226728, 7.05761], [2.432126, 6.43757, 6.658509], [0.767775, 4.22676, 5.828228], [5.699462, 5.018803, 16.245715], [3.990798, 2.889263, 17.10281], [5.656676, 0.623148, 17.935298], [4.021109, -1.610344, 18.577503], [5.673596, 3.577627, 19.290433], [4.007846, 1.328211, 20.117141], [5.658319, -0.858624, 20.836307], [4.115153, 5.645877, 0.33007], [5.762497, 3.391781, 1.125433], [4.103813, 1.234023, 2.007796], [5.754518, 6.372599, 2.440625], [4.108613, 4.096253, 3.205792], [5.74373, 1.85923, 4.569162], [4.068032, -0.498532, 4.542052], [5.509787, 2.062448, 15.019211], [4.014732, -0.209314, 15.762725], [5.690296, 6.689649, 13.638077], [4.002081, 4.395436, 13.818073], [5.572371, 2.171573, 12.167902], [4.066611, 7.207485, 11.502062], [5.724393, 4.901267, 11.119847], [4.046762, 2.756179, 10.013753], [5.737002, 0.528413, 9.334651], [4.087946, 5.616884, 8.797282], [5.755517, 3.421404, 7.870888], [4.115088, 1.227824, 7.05318], [5.740697, 6.441917, 6.663609], [4.08822, 4.226778, 5.82546], [9.006241, 5.029667, 16.258684], [7.316721, 2.894026, 17.085348], [8.973985, 0.625064, 17.942455], [7.320722, -1.611852, 18.567293], [8.962352, 3.580013, 19.29862], [7.310586, 1.334567, 20.121677], [8.960262, -0.85739, 20.837723], [7.41806, 5.64694, 0.330901], [9.065845, 3.392286, 1.127884], [7.407786, 1.23405, 2.007456], [9.059764, 6.372691, 2.440821], [7.413979, 4.095805, 3.210076], [9.045383, 1.860112, 4.570197], [7.374546, -0.502165, 4.542897], [9.087752, 2.084876, 15.09521], [7.320218, -0.171551, 15.810248], [8.966447, 6.691427, 13.64845], [7.339712, 4.27684, 13.799921], [9.257028, 2.154403, 12.249241], [7.382936, 7.266913, 11.458628], [9.029417, 4.887032, 11.132453], [7.399865, 2.776311, 10.095931], [9.055075, 0.525162, 9.34232], [7.3891, 5.618223, 8.814533], [9.039224, 3.419602, 7.879227], [7.420333, 1.233366, 7.05335], [9.04128, 6.439504, 6.665704], [7.385564, 4.226018, 5.831554], [7.355112, 1.204044, 13.628829]]}, "relaxed_by_dft_angstrom": {"symbols": ["Ta", "Ta", "Ta", "Ta", "Ta", "Ta", "Ta", "Ta", "Ta", "Ta", "Ta", "Ta", "Ta", "Ta", "Ta", "Ta", "Ta", "Ta", "Ta", "Ta", "Ta", "Ta", "Ta", "Ta", "Ta", "Ta", "Ta", "Ta", "Ta", "Ta", "Ta", "Ta", "Ta", "Ta", "Ta", "Ta", "Ta", "Ta", "Ta", "Ta", "Ta", "Ta", "Ta", "Ta", "Ta", "Ta", "Ta", "Ta", "Ta", "Ta", "Ta", "Ta", "Ta", "Ta", "Ta", "Ta", "Ta", "Ta", "Ta", "Ta", "Ta", "Ta", "Ta", "Ta", "Ta", "Ta", "Ta", "Ta", "Ta", "Ta", "Ta", "Ta", "Ta", "Ta", "Ta", "Ta", "Ta", "Ta", "Ta", "Ta", "Ta", "Ta", "Ta", "Ta", "P"], "cell": [[9.9156, 0.0, 0.0], [0.0, 7.390652, 0.0], [-0.110173, -1.354953, 21.16825]], "positions": [[2.378997, 5.014305, 16.251625], [0.758128, 2.849535, 17.14306], [2.371524, 0.575559, 17.879878], [0.71732, -1.63989, 18.587371], [2.368276, 3.561195, 19.3131], [0.716976, 1.304564, 20.103995], [2.362577, -0.886039, 20.826354], [0.819114, 5.635105, 0.354453], [2.46641, 3.375549, 1.131227], [0.809647, 1.215352, 1.972619], [2.461343, 6.340095, 2.495136], [0.811997, 4.067302, 3.220866], [2.443615, 1.943282, 4.540343], [0.789828, -0.382514, 4.535888], [2.381495, 2.127368, 14.972644], [0.739989, -0.157433, 15.725805], [2.394009, 6.626729, 13.650875], [0.755394, 4.314785, 13.694425], [2.400982, 2.127846, 12.299627], [0.769494, 7.225896, 11.570952], [2.407392, 4.998008, 11.049288], [0.787761, 2.795635, 10.11969], [2.41366, 0.537826, 9.409852], [0.761285, 5.697439, 8.732523], [2.419883, 3.468266, 7.947926], [0.7763, 1.274239, 7.095697], [2.425825, 6.398682, 6.585227], [0.769199, 4.128444, 5.835656], [5.685512, 4.985722, 16.276516], [3.995656, 2.848059, 17.138881], [5.657143, 0.598107, 17.912976], [4.023276, -1.640106, 18.585637], [5.673452, 3.554222, 19.317579], [4.011205, 1.304314, 20.102833], [5.664733, -0.885319, 20.827233], [4.122217, 5.634819, 0.353523], [5.77088, 3.37665, 1.127298], [4.114599, 1.215469, 1.971589], [5.766987, 6.340769, 2.493206], [4.121521, 4.067563, 3.220191], [5.749874, 1.940145, 4.542044], [4.095287, -0.383511, 4.53492], [5.565537, 2.149256, 15.027266], [4.021479, -0.15646, 15.72578], [5.738335, 6.598798, 13.628462], [4.028504, 4.311535, 13.675811], [5.566136, 2.157117, 12.236158], [4.039389, 7.227633, 11.568076], [5.716196, 4.961042, 11.04637], [4.031715, 2.79939, 10.120076], [5.695352, 0.570528, 9.373376], [4.071238, 5.697443, 8.732144], [5.730005, 3.470206, 7.944899], [4.074151, 1.27466, 7.094221], [5.728279, 6.40213, 6.584263], [4.069663, 4.128099, 5.835202], [8.988073, 4.98802, 16.28066], [7.331097, 2.851581, 17.14471], [9.002396, 0.598288, 17.915227], [7.326434, -1.641866, 18.585534], [8.977625, 3.554726, 19.319948], [7.32155, 1.306478, 20.106008], [8.975247, -0.885028, 20.827924], [7.428251, 5.63747, 0.354466], [9.077543, 3.376874, 1.128029], [7.420277, 1.214996, 1.974829], [9.071443, 6.340499, 2.494092], [7.424261, 4.060686, 3.215995], [9.052971, 1.940688, 4.542512], [7.400005, -0.385501, 4.53478], [9.11097, 2.155662, 15.041221], [7.338016, -0.143996, 15.828012], [8.959835, 6.597624, 13.629025], [7.349246, 4.247801, 13.81171], [9.158159, 2.148059, 12.247683], [7.361692, 7.253235, 11.444422], [9.016352, 4.958043, 11.05013], [7.371661, 2.797759, 10.118114], [9.046682, 0.569107, 9.374948], [7.375366, 5.696677, 8.736505], [9.0257, 3.469259, 7.944792], [7.382822, 1.280775, 7.083226], [9.03863, 6.401928, 6.584146], [7.376501, 4.135597, 5.827271], [7.351334, 1.140412, 13.630587]]}}], "run_times": ["r²SCAN equation of state in the DFT code (1 atoms): 13 s on 16 vCPUs (Intel Xeon).", "vibrations with the learned potential PET-OMat (128 atoms): 99 s on 16 vCPUs (AMD EPYC).", "search for sites, and vibrations, with the learned potential PET-OMat, 4 runs (80 to 128 atoms): 107 to 227 s each on 16 vCPUs (AMD EPYC, Intel Xeon).", "r²SCAN relaxation, 10 runs (80 to 128 atoms): 41 to 1,551 s each on 16 vCPUs (AMD EPYC, Intel Xeon).", "search for the boundary's structure with the learned potential PET-OMat, 3 runs (80 to 108 atoms): 35 to 61 s each on 16 vCPUs (AMD EPYC)."]}